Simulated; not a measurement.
{"material": "Si in Ag at 550 K", "family": "solutes at the grain boundaries of a chip's metals", "design": {"metal": "Ag", "solute": "Si", "kelvin": 550}, "subject": "A solute's segregation to high-angle grain boundaries of a metal", "method": "The DFT code: r²SCAN with PAW at 420 eV and Gaussian smearing of 0.2 eV, extrapolated to none, with spin where the host is Ni, and a starting spin on solutes that may keep one. One solute lies in a cube of 108 atoms, or at one of three high-angle boundaries in a periodic bicrystal of 88 to 100. The learned potential PET-OMat (or PET-MAD, for O and F in Ni) picks up to four sites at each, and DFT relaxes them. The boundaries' widths, the harmonic vibrations and the thermal expansion come from such a potential. White and Coghlan's isotherm combines the sites. Each energy is corrected, from DFT's stress, for the strain that the cell would release if the grain could swell or the boundary widen. The boundary's stiffness is the potential's.", "check_against_measurements": {"summary": "Fourteen pairs, eleven in Cu or Ni and one each in Al, Pt and Nb, were compared with tracer diffusion, Auger spectra, microanalysis and boundary energies (among them Divinski and co-workers' on Ag, Bi, Ge and Ni in Cu), whose methods can differ by 0.3 eV, and by 0.9 for Fe in Cu. The change between two solutes, which was tested only in Cu and Ni, was 0.28 eV off, against 0.46 for predicting no change (in Cu alone, 0.27 against 0.34), with 17 of 18 large changes in the right direction, and our values were on average 0.2 eV too strong, and up to 0.5, or 0.7 for Co in Nb, a metal that isn't offered because one of our boundaries in it is unsound. The measured values were about 0.6 of ours, so the error grows with the strength, and none stronger than −1.1 eV was checked outside Fe. In Fe, which isn't offered, ten pairs did worse than predicting no change (0.55 against 0.35). Six more pairs, whose measurements are probably only bounds, came out 0.2 to 0.7 eV stronger than those, and nothing checks a solute in Ag, the deepest site or the added volume. The clean boundaries' energies, which the reports print, failed a check against hot metals (0.92 J/m² in Cu, against 0.63).", "properties": {"free energy of segregation to the boundaries": {"bar": "missed, with an error in a change of 0.28 eV on the fourteen pairs that we picked after seeing the measurements and before calculating, which is just at the bar and beats the 0.46 of predicting no change, and of 0.47 eV, with 12 of 18 large changes in the right direction, under the rules as first written, where predicting no change gives 0.39", "least_change_taken_as_resolved": "0.55 eV"}}, "failed": {"a clean boundary's energy": "an error in a change of 0.60 in the logarithm, against a bar of 0.30 and 0.50 for predicting no change"}}, "limits": "Three ordered boundaries stand for a polycrystal's. The sites fill independently, so solutes neither attract nor repel one another, beyond their own images 7 to 10 Å away. Whether the solute would dissolve or precipitate isn't tested. A site is set aside if the boundary rebuilds around it and stays so without the solute. In the small cell one grain can slide about 1 Å towards a solute. Such sites are kept, and their number is rough. A solute with no preference comes out near −0.05 eV, since the sites that are counted can make several monolayers. A solute with spin starts from one state in each cell, and no lower one is sought. In test cells of non-magnetic metals, of which only Cu's had a grain boundary, other starts lowered none by more than 0.13 eV, except Co in Au (0.7 eV).", "values": [{"property": "volume that one dissolved atom adds", "value": -2.761, "unit": "Å³"}, {"property": "free energy of segregation to the boundaries", "value": -0.517, "unit": "eV"}, {"property": "segregation energy at the deepest site that was calculated", "value": -0.651, "unit": "eV"}], "free_energy_of_segregation_eV_by_kelvin": {"400": -0.533, "500": -0.522, "600": -0.512, "700": -0.504, "800": -0.497, "900": -0.494}, "report": "Ag is fcc here, with a = 4.105 Å and a bulk modulus of 102 GPa.\nIn the grain, Si (in place of one Ag, 12 neighbours at 2.87 Å and the next at 4.12) changes the volume by -2.76 Å³, or -16% of one Ag atom's. The learned potential PET-OMat relaxed that cell, and r²SCAN's forces on it were too small to ask for a further step.\nThe energy to move one Si from the grain to each site, without vibrations, so that a negative one attracts it. The learned potential PET-OMat picked and first relaxed these sites, and r²SCAN in the DFT code relaxed them further wherever its forces asked for that. A site's number names a place in that clean boundary, and is the same for every solute in this metal. Its count can take in other sites that are nearly alike.\n  Σ5(210) tilt, clean 0.58 J/m² at 0 K:\n    -0.65 eV, counted as 10.6 sites/nm² (in place of one Ag, 0.5 Å from site 1, with like sites only 2.62 Å apart, 9 neighbours at 2.51–2.80 Å and the next at 3.71)\n    -0.64 eV, counted as 5.3 sites/nm² (interstitial, 9 neighbours at 2.49–2.94 Å and the next at 3.39)\n    -0.29 eV, counted as 10.6 sites/nm² (interstitial, 10 neighbours at 2.43–3.12 Å and the next at 3.51)\n  Σ9(221) tilt, clean 0.45 J/m² at 0 K:\n    -0.27 eV, counted as 7.9 sites/nm² (in place of one Ag, 0.1 Å from site 1, with like sites only 2.90 Å apart, 10 neighbours at 2.56–2.93 Å and the next at 4.00)\n    -0.21 eV, counted as 7.9 sites/nm² (interstitial, with like sites only 2.89 Å apart, 8 neighbours at 2.42–2.63 Å and the next at 3.61)\n    -0.12 eV, counted as 4.0 sites/nm² (in place of one Ag, 0.2 Å from site 2, with like sites only 2.90 Å apart, 10 neighbours at 2.57–2.93 Å and the next at 3.95)\n  Σ5(100) twist, clean 0.47 J/m² at 0 K:\n    -0.50 eV, counted as 9.5 sites/nm² (interstitial, 10 neighbours at 2.49–3.19 Å and the next at 4.26)\n    -0.32 eV, counted as 19.0 sites/nm² (in place of one Ag, 0.4 Å from site 1, with like sites only 2.71 Å apart, 9 neighbours at 2.55–2.78 Å and the next at 3.66)\n    -0.17 eV, counted as 19.0 sites/nm² (interstitial, 9 neighbours at 2.44–2.79 Å and the next at 3.59)\n    Sites set aside, since the metal stayed rebuilt in the potential once the solute was gone: 1.\nTo the three boundaries together, at 550 K and a quarter of a monolayer, the free energy of segregation is -0.52 eV. It would be -0.57 without the vibrations and thermal expansion, which are the learned potential's, on the structures that it relaxed.", "cells": [{"cell": "clean grain", "dft_version": "0.2.0", "k_mesh": [6, 6, 6], "energy_eV": -821225.5032094361, "stress_GPa": [[0.0319, -0.0, 0.0], [-0.0, 0.0319, -0.0], [0.0, -0.0, 0.0319]], "total_site_moment_bohr_magnetons": 0.0, "start_made_by": "the ideal lattice", "start_angstrom": {"symbols": ["Ag", "Ag", "Ag", "Ag", "Ag", "Ag", "Ag", "Ag", "Ag", "Ag", "Ag", "Ag", "Ag", "Ag", "Ag", "Ag", "Ag", "Ag", "Ag", "Ag", "Ag", "Ag", "Ag", "Ag", "Ag", "Ag", "Ag", "Ag", "Ag", "Ag", "Ag", "Ag", "Ag", "Ag", "Ag", "Ag", "Ag", "Ag", "Ag", "Ag", "Ag", "Ag", "Ag", "Ag", "Ag", "Ag", "Ag", "Ag", "Ag", "Ag", "Ag", "Ag", "Ag", "Ag", "Ag", "Ag", "Ag", "Ag", "Ag", "Ag", "Ag", "Ag", "Ag", "Ag", "Ag", "Ag", "Ag", "Ag", "Ag", "Ag", "Ag", "Ag", "Ag", "Ag", "Ag", "Ag", "Ag", "Ag", "Ag", "Ag", "Ag", "Ag", "Ag", "Ag", "Ag", "Ag", "Ag", "Ag", "Ag", "Ag", "Ag", "Ag", "Ag", "Ag", "Ag", "Ag", "Ag", "Ag", "Ag", "Ag", "Ag", "Ag", "Ag", "Ag", "Ag", "Ag", "Ag", "Ag"], "cell": [[12.3144, 0.0, 0.0], [0.0, 12.3144, 0.0], [0.0, 0.0, 12.3144]], "positions": [[0.0, 0.0, 0.0], [0.0, 2.0524, 2.0524], [2.0524, 0.0, 2.0524], [2.0524, 2.0524, 0.0], [0.0, 0.0, 4.1048], [0.0, 2.0524, 6.1572], [2.0524, 0.0, 6.1572], [2.0524, 2.0524, 4.1048], [0.0, 0.0, 8.2096], [0.0, 2.0524, 10.262], [2.0524, 0.0, 10.262], [2.0524, 2.0524, 8.2096], [0.0, 4.1048, 0.0], [0.0, 6.1572, 2.0524], [2.0524, 4.1048, 2.0524], [2.0524, 6.1572, 0.0], [0.0, 4.1048, 4.1048], [0.0, 6.1572, 6.1572], [2.0524, 4.1048, 6.1572], [2.0524, 6.1572, 4.1048], [0.0, 4.1048, 8.2096], [0.0, 6.1572, 10.262], [2.0524, 4.1048, 10.262], [2.0524, 6.1572, 8.2096], [0.0, 8.2096, 0.0], [0.0, 10.262, 2.0524], [2.0524, 8.2096, 2.0524], [2.0524, 10.262, 0.0], [0.0, 8.2096, 4.1048], [0.0, 10.262, 6.1572], [2.0524, 8.2096, 6.1572], [2.0524, 10.262, 4.1048], [0.0, 8.2096, 8.2096], [0.0, 10.262, 10.262], [2.0524, 8.2096, 10.262], [2.0524, 10.262, 8.2096], [4.1048, 0.0, 0.0], [4.1048, 2.0524, 2.0524], [6.1572, 0.0, 2.0524], [6.1572, 2.0524, 0.0], [4.1048, 0.0, 4.1048], [4.1048, 2.0524, 6.1572], [6.1572, 0.0, 6.1572], [6.1572, 2.0524, 4.1048], [4.1048, 0.0, 8.2096], [4.1048, 2.0524, 10.262], [6.1572, 0.0, 10.262], [6.1572, 2.0524, 8.2096], [4.1048, 4.1048, 0.0], [4.1048, 6.1572, 2.0524], [6.1572, 4.1048, 2.0524], [6.1572, 6.1572, 0.0], [4.1048, 4.1048, 4.1048], [4.1048, 6.1572, 6.1572], [6.1572, 4.1048, 6.1572], [6.1572, 6.1572, 4.1048], [4.1048, 4.1048, 8.2096], [4.1048, 6.1572, 10.262], [6.1572, 4.1048, 10.262], [6.1572, 6.1572, 8.2096], [4.1048, 8.2096, 0.0], [4.1048, 10.262, 2.0524], [6.1572, 8.2096, 2.0524], [6.1572, 10.262, 0.0], [4.1048, 8.2096, 4.1048], [4.1048, 10.262, 6.1572], [6.1572, 8.2096, 6.1572], [6.1572, 10.262, 4.1048], [4.1048, 8.2096, 8.2096], [4.1048, 10.262, 10.262], [6.1572, 8.2096, 10.262], [6.1572, 10.262, 8.2096], [8.2096, 0.0, 0.0], [8.2096, 2.0524, 2.0524], [10.262, 0.0, 2.0524], [10.262, 2.0524, 0.0], [8.2096, 0.0, 4.1048], [8.2096, 2.0524, 6.1572], [10.262, 0.0, 6.1572], [10.262, 2.0524, 4.1048], [8.2096, 0.0, 8.2096], [8.2096, 2.0524, 10.262], [10.262, 0.0, 10.262], [10.262, 2.0524, 8.2096], [8.2096, 4.1048, 0.0], [8.2096, 6.1572, 2.0524], [10.262, 4.1048, 2.0524], [10.262, 6.1572, 0.0], [8.2096, 4.1048, 4.1048], [8.2096, 6.1572, 6.1572], [10.262, 4.1048, 6.1572], [10.262, 6.1572, 4.1048], [8.2096, 4.1048, 8.2096], [8.2096, 6.1572, 10.262], [10.262, 4.1048, 10.262], [10.262, 6.1572, 8.2096], [8.2096, 8.2096, 0.0], [8.2096, 10.262, 2.0524], [10.262, 8.2096, 2.0524], [10.262, 10.262, 0.0], [8.2096, 8.2096, 4.1048], [8.2096, 10.262, 6.1572], [10.262, 8.2096, 6.1572], [10.262, 10.262, 4.1048], [8.2096, 8.2096, 8.2096], [8.2096, 10.262, 10.262], [10.262, 8.2096, 10.262], [10.262, 10.262, 8.2096]]}, "relaxed_by_dft_angstrom": {"symbols": ["Ag", "Ag", "Ag", "Ag", "Ag", "Ag", "Ag", "Ag", "Ag", "Ag", "Ag", "Ag", "Ag", "Ag", "Ag", "Ag", "Ag", "Ag", "Ag", "Ag", "Ag", "Ag", "Ag", "Ag", "Ag", "Ag", "Ag", "Ag", "Ag", "Ag", "Ag", "Ag", "Ag", "Ag", "Ag", "Ag", "Ag", "Ag", "Ag", "Ag", "Ag", "Ag", "Ag", "Ag", "Ag", "Ag", "Ag", "Ag", "Ag", "Ag", "Ag", "Ag", "Ag", "Ag", "Ag", "Ag", "Ag", "Ag", "Ag", "Ag", "Ag", "Ag", "Ag", "Ag", "Ag", "Ag", "Ag", "Ag", "Ag", "Ag", "Ag", "Ag", "Ag", "Ag", "Ag", "Ag", "Ag", "Ag", "Ag", "Ag", "Ag", "Ag", "Ag", "Ag", "Ag", "Ag", "Ag", "Ag", "Ag", "Ag", "Ag", "Ag", "Ag", "Ag", "Ag", "Ag", "Ag", "Ag", "Ag", "Ag", "Ag", "Ag", "Ag", "Ag", "Ag", "Ag", "Ag", "Ag"], "cell": [[12.3144, 0.0, 0.0], [0.0, 12.3144, 0.0], [0.0, 0.0, 12.3144]], "positions": [[0.0, 0.0, 0.0], [0.0, 2.0524, 2.0524], [2.0524, 0.0, 2.0524], [2.0524, 2.0524, 0.0], [0.0, 0.0, 4.1048], [0.0, 2.0524, 6.1572], [2.0524, 0.0, 6.1572], [2.0524, 2.0524, 4.1048], [0.0, 0.0, 8.2096], [0.0, 2.0524, 10.262], [2.0524, 0.0, 10.262], [2.0524, 2.0524, 8.2096], [0.0, 4.1048, 0.0], [0.0, 6.1572, 2.0524], [2.0524, 4.1048, 2.0524], [2.0524, 6.1572, 0.0], [0.0, 4.1048, 4.1048], [0.0, 6.1572, 6.1572], [2.0524, 4.1048, 6.1572], [2.0524, 6.1572, 4.1048], [0.0, 4.1048, 8.2096], [0.0, 6.1572, 10.262], [2.0524, 4.1048, 10.262], [2.0524, 6.1572, 8.2096], [0.0, 8.2096, 0.0], [0.0, 10.262, 2.0524], [2.0524, 8.2096, 2.0524], [2.0524, 10.262, 0.0], [0.0, 8.2096, 4.1048], [0.0, 10.262, 6.1572], [2.0524, 8.2096, 6.1572], [2.0524, 10.262, 4.1048], [0.0, 8.2096, 8.2096], [0.0, 10.262, 10.262], [2.0524, 8.2096, 10.262], [2.0524, 10.262, 8.2096], [4.1048, 0.0, 0.0], [4.1048, 2.0524, 2.0524], [6.1572, 0.0, 2.0524], [6.1572, 2.0524, 0.0], [4.1048, 0.0, 4.1048], [4.1048, 2.0524, 6.1572], [6.1572, 0.0, 6.1572], [6.1572, 2.0524, 4.1048], [4.1048, 0.0, 8.2096], [4.1048, 2.0524, 10.262], [6.1572, 0.0, 10.262], [6.1572, 2.0524, 8.2096], [4.1048, 4.1048, 0.0], [4.1048, 6.1572, 2.0524], [6.1572, 4.1048, 2.0524], [6.1572, 6.1572, 0.0], [4.1048, 4.1048, 4.1048], [4.1048, 6.1572, 6.1572], [6.1572, 4.1048, 6.1572], [6.1572, 6.1572, 4.1048], [4.1048, 4.1048, 8.2096], [4.1048, 6.1572, 10.262], [6.1572, 4.1048, 10.262], [6.1572, 6.1572, 8.2096], [4.1048, 8.2096, 0.0], [4.1048, 10.262, 2.0524], [6.1572, 8.2096, 2.0524], [6.1572, 10.262, 0.0], [4.1048, 8.2096, 4.1048], [4.1048, 10.262, 6.1572], [6.1572, 8.2096, 6.1572], [6.1572, 10.262, 4.1048], [4.1048, 8.2096, 8.2096], [4.1048, 10.262, 10.262], [6.1572, 8.2096, 10.262], [6.1572, 10.262, 8.2096], [8.2096, 0.0, 0.0], [8.2096, 2.0524, 2.0524], [10.262, 0.0, 2.0524], [10.262, 2.0524, 0.0], [8.2096, 0.0, 4.1048], [8.2096, 2.0524, 6.1572], [10.262, 0.0, 6.1572], [10.262, 2.0524, 4.1048], [8.2096, 0.0, 8.2096], [8.2096, 2.0524, 10.262], [10.262, 0.0, 10.262], [10.262, 2.0524, 8.2096], [8.2096, 4.1048, 0.0], [8.2096, 6.1572, 2.0524], [10.262, 4.1048, 2.0524], [10.262, 6.1572, 0.0], [8.2096, 4.1048, 4.1048], [8.2096, 6.1572, 6.1572], [10.262, 4.1048, 6.1572], [10.262, 6.1572, 4.1048], [8.2096, 4.1048, 8.2096], [8.2096, 6.1572, 10.262], [10.262, 4.1048, 10.262], [10.262, 6.1572, 8.2096], [8.2096, 8.2096, 0.0], [8.2096, 10.262, 2.0524], [10.262, 8.2096, 2.0524], [10.262, 10.262, 0.0], [8.2096, 8.2096, 4.1048], [8.2096, 10.262, 6.1572], [10.262, 8.2096, 6.1572], [10.262, 10.262, 4.1048], [8.2096, 8.2096, 8.2096], [8.2096, 10.262, 10.262], [10.262, 8.2096, 10.262], [10.262, 10.262, 8.2096]]}}, {"cell": "grain with one Si", "site": "in place of one Ag, 12 neighbours at 2.87 Å and the next at 4.12", "energy_from_the_grain_eV": 0.0, "k_mesh": [6, 6, 6], "energy_eV": -814259.7958882673, "stress_GPa": [[0.183, -0.0, -0.0], [-0.0, 0.183, 0.0], [-0.0, 0.0, 0.183]], "total_site_moment_bohr_magnetons": 0.0, "start_made_by": "relaxation in the learned potential PET-OMat", "start_angstrom": {"symbols": ["Si", "Ag", "Ag", "Ag", "Ag", "Ag", "Ag", "Ag", "Ag", "Ag", "Ag", "Ag", "Ag", "Ag", "Ag", "Ag", "Ag", "Ag", "Ag", "Ag", "Ag", "Ag", "Ag", "Ag", "Ag", "Ag", "Ag", "Ag", "Ag", "Ag", "Ag", "Ag", "Ag", "Ag", "Ag", "Ag", "Ag", "Ag", "Ag", "Ag", "Ag", "Ag", "Ag", "Ag", "Ag", "Ag", "Ag", "Ag", "Ag", "Ag", "Ag", "Ag", "Ag", "Ag", "Ag", "Ag", "Ag", "Ag", "Ag", "Ag", "Ag", "Ag", "Ag", "Ag", "Ag", "Ag", "Ag", "Ag", "Ag", "Ag", "Ag", "Ag", "Ag", "Ag", "Ag", "Ag", "Ag", "Ag", "Ag", "Ag", "Ag", "Ag", "Ag", "Ag", "Ag", "Ag", "Ag", "Ag", "Ag", "Ag", "Ag", "Ag", "Ag", "Ag", "Ag", "Ag", "Ag", "Ag", "Ag", "Ag", "Ag", "Ag", "Ag", "Ag", "Ag", "Ag", "Ag", "Ag"], "cell": [[12.3144, 0.0, 0.0], [0.0, 12.3144, 0.0], [0.0, 0.0, 12.3144]], "positions": [[0.001142, 0.002503, 0.005775], [0.001142, 2.034187, 2.037459], [2.032825, 0.002503, 2.037459], [2.032825, 2.034187, 0.005775], [0.001142, 0.002503, 4.129029], [0.001142, 2.059342, 6.162975], [2.05798, 0.002503, 6.162975], [2.051124, 2.052486, 4.106168], [0.001142, 0.002503, 8.196921], [0.001142, 2.034187, 10.288491], [2.032825, 0.002503, 10.288491], [2.051124, 2.052486, 8.219782], [0.001142, 4.125757, 0.005775], [0.001142, 6.159703, 2.062614], [2.051124, 4.102896, 2.055758], [2.05798, 6.159703, 0.005775], [0.001142, 4.098255, 4.101527], [0.001142, 6.159703, 6.162975], [2.051653, 4.10649, 6.162975], [2.051653, 6.159703, 4.109762], [0.001142, 4.098255, 8.224423], [0.001142, 6.159703, 10.263337], [2.051124, 4.102896, 10.270192], [2.051653, 6.159703, 8.216188], [0.001142, 8.193649, 0.005775], [0.001142, 10.285219, 2.037459], [2.051124, 8.21651, 2.055758], [2.032825, 10.285219, 0.005775], [0.001142, 8.221151, 4.101527], [0.001142, 10.260065, 6.162975], [2.051653, 8.212916, 6.162975], [2.051124, 10.26692, 4.106168], [0.001142, 8.221151, 8.224423], [0.001142, 10.285219, 10.288491], [2.051124, 8.21651, 10.270192], [2.051124, 10.26692, 8.219782], [4.124396, 0.002503, 0.005775], [4.101534, 2.052486, 2.055758], [6.158342, 0.002503, 2.062614], [6.158342, 2.059342, 0.005775], [4.096893, 0.002503, 4.101527], [4.105128, 2.053015, 6.162975], [6.158342, 0.002503, 6.162975], [6.158342, 2.053015, 4.109762], [4.096893, 0.002503, 8.224423], [4.101534, 2.052486, 10.270192], [6.158342, 0.002503, 10.263337], [6.158342, 2.053015, 8.216188], [4.096893, 4.098255, 0.005775], [4.105128, 6.159703, 2.056287], [6.158342, 4.10649, 2.056287], [6.158342, 6.159703, 0.005775], [4.104995, 4.106357, 4.109629], [4.104748, 6.159703, 6.162975], [6.158342, 4.10611, 6.162975], [6.158342, 6.159703, 4.109382], [4.104995, 4.106357, 8.216321], [4.105128, 6.159703, 10.269663], [6.158342, 4.10649, 10.269663], [6.158342, 6.159703, 8.216568], [4.096893, 8.221151, 0.005775], [4.101534, 10.26692, 2.055758], [6.158342, 8.212916, 2.056287], [6.158342, 10.260065, 0.005775], [4.104995, 8.213049, 4.109629], [4.105128, 10.266391, 6.162975], [6.158342, 8.213296, 6.162975], [6.158342, 10.266391, 4.109762], [4.104995, 8.213049, 8.216321], [4.101534, 10.26692, 10.270192], [6.158342, 8.212916, 10.269663], [6.158342, 10.266391, 8.216188], [8.192287, 0.002503, 0.005775], [8.215149, 2.052486, 2.055758], [10.283858, 0.002503, 2.037459], [10.283858, 2.034187, 0.005775], [8.21979, 0.002503, 4.101527], [8.211555, 2.053015, 6.162975], [10.258703, 0.002503, 6.162975], [10.265559, 2.052486, 4.106168], [8.21979, 0.002503, 8.224423], [8.215149, 2.052486, 10.270192], [10.283858, 0.002503, 10.288491], [10.265559, 2.052486, 8.219782], [8.21979, 4.098255, 0.005775], [8.211555, 6.159703, 2.056287], [10.265559, 4.102896, 2.055758], [10.258703, 6.159703, 0.005775], [8.211688, 4.106357, 4.109629], [8.211935, 6.159703, 6.162975], [10.26503, 4.10649, 6.162975], [10.26503, 6.159703, 4.109762], [8.211688, 4.106357, 8.216321], [8.211555, 6.159703, 10.269663], [10.265559, 4.102896, 10.270192], [10.26503, 6.159703, 8.216188], [8.21979, 8.221151, 0.005775], [8.215149, 10.26692, 2.055758], [10.265559, 8.21651, 2.055758], [10.283858, 10.285219, 0.005775], [8.211688, 8.213049, 4.109629], [8.211555, 10.266391, 6.162975], [10.26503, 8.212916, 6.162975], [10.265559, 10.26692, 4.106168], [8.211688, 8.213049, 8.216321], [8.215149, 10.26692, 10.270192], [10.265559, 8.21651, 10.270192], [10.265559, 10.26692, 8.219782]]}, "relaxed_by_dft_angstrom": {"symbols": ["Si", "Ag", "Ag", "Ag", "Ag", "Ag", "Ag", "Ag", "Ag", "Ag", "Ag", "Ag", "Ag", "Ag", "Ag", "Ag", "Ag", "Ag", "Ag", "Ag", "Ag", "Ag", "Ag", "Ag", "Ag", "Ag", "Ag", "Ag", "Ag", "Ag", "Ag", "Ag", "Ag", "Ag", "Ag", "Ag", "Ag", "Ag", "Ag", "Ag", "Ag", "Ag", "Ag", "Ag", "Ag", "Ag", "Ag", "Ag", "Ag", "Ag", "Ag", "Ag", "Ag", "Ag", "Ag", "Ag", "Ag", "Ag", "Ag", "Ag", "Ag", "Ag", "Ag", "Ag", "Ag", "Ag", "Ag", "Ag", "Ag", "Ag", "Ag", "Ag", "Ag", "Ag", "Ag", "Ag", "Ag", "Ag", "Ag", "Ag", "Ag", "Ag", "Ag", "Ag", "Ag", "Ag", "Ag", "Ag", "Ag", "Ag", "Ag", "Ag", "Ag", "Ag", "Ag", "Ag", "Ag", "Ag", "Ag", "Ag", "Ag", "Ag", "Ag", "Ag", "Ag", "Ag", "Ag", "Ag"], "cell": [[12.3144, 0.0, 0.0], [0.0, 12.3144, 0.0], [0.0, 0.0, 12.3144]], "positions": [[0.001142, 0.002503, 0.005775], [0.001142, 2.034187, 2.037459], [2.032826, 0.002503, 2.037459], [2.032826, 2.034187, 0.005775], [0.001142, 0.002503, 4.129029], [0.001142, 2.059342, 6.162975], [2.05798, 0.002503, 6.162975], [2.051125, 2.052486, 4.106168], [0.001142, 0.002503, 8.196921], [0.001142, 2.034187, 10.288491], [2.032826, 0.002503, 10.288491], [2.051125, 2.052486, 8.219782], [0.001142, 4.125757, 0.005775], [0.001142, 6.159703, 2.062614], [2.051125, 4.102896, 2.055758], [2.05798, 6.159703, 0.005775], [0.001142, 4.098255, 4.101527], [0.001142, 6.159703, 6.162975], [2.051654, 4.10649, 6.162975], [2.051654, 6.159703, 4.109762], [0.001142, 4.098255, 8.224423], [0.001142, 6.159703, 10.263337], [2.051125, 4.102896, 10.270192], [2.051654, 6.159703, 8.216188], [0.001142, 8.193649, 0.005775], [0.001142, 10.285219, 2.037459], [2.051125, 8.21651, 2.055758], [2.032826, 10.285219, 0.005775], [0.001142, 8.221151, 4.101527], [0.001142, 10.260065, 6.162975], [2.051654, 8.212916, 6.162975], [2.051125, 10.26692, 4.106168], [0.001142, 8.221151, 8.224423], [0.001142, 10.285219, 10.288491], [2.051125, 8.21651, 10.270192], [2.051125, 10.26692, 8.219782], [4.124396, 0.002503, 0.005775], [4.101534, 2.052486, 2.055758], [6.158342, 0.002503, 2.062614], [6.158342, 2.059342, 0.005775], [4.096894, 0.002503, 4.101527], [4.105128, 2.053015, 6.162975], [6.158342, 0.002503, 6.162975], [6.158342, 2.053015, 4.109762], [4.096894, 0.002503, 8.224423], [4.101534, 2.052486, 10.270192], [6.158342, 0.002503, 10.263337], [6.158342, 2.053015, 8.216188], [4.096894, 4.098255, 0.005775], [4.105128, 6.159703, 2.056287], [6.158342, 4.10649, 2.056287], [6.158342, 6.159703, 0.005775], [4.104995, 4.106357, 4.109629], [4.104749, 6.159703, 6.162975], [6.158342, 4.10611, 6.162975], [6.158342, 6.159703, 4.109382], [4.104995, 4.106357, 8.216321], [4.105128, 6.159703, 10.269663], [6.158342, 4.10649, 10.269663], [6.158342, 6.159703, 8.216568], [4.096894, 8.221151, 0.005775], [4.101534, 10.26692, 2.055758], [6.158342, 8.212916, 2.056287], [6.158342, 10.260065, 0.005775], [4.104995, 8.213049, 4.109629], [4.105128, 10.266391, 6.162975], [6.158342, 8.213296, 6.162975], [6.158342, 10.266391, 4.109762], [4.104995, 8.213049, 8.216321], [4.101534, 10.26692, 10.270192], [6.158342, 8.212916, 10.269663], [6.158342, 10.266391, 8.216188], [8.192288, 0.002503, 0.005775], [8.215149, 2.052486, 2.055758], [10.283858, 0.002503, 2.037459], [10.283858, 2.034187, 0.005775], [8.21979, 0.002503, 4.101527], [8.211555, 2.053015, 6.162975], [10.258703, 0.002503, 6.162975], [10.265559, 2.052486, 4.106168], [8.21979, 0.002503, 8.224423], [8.215149, 2.052486, 10.270192], [10.283858, 0.002503, 10.288491], [10.265559, 2.052486, 8.219782], [8.21979, 4.098255, 0.005775], [8.211555, 6.159703, 2.056287], [10.265559, 4.102896, 2.055758], [10.258703, 6.159703, 0.005775], [8.211688, 4.106357, 4.109629], [8.211935, 6.159703, 6.162975], [10.26503, 4.10649, 6.162975], [10.26503, 6.159703, 4.109762], [8.211688, 4.106357, 8.216321], [8.211555, 6.159703, 10.269663], [10.265559, 4.102896, 10.270192], [10.26503, 6.159703, 8.216188], [8.21979, 8.221151, 0.005775], [8.215149, 10.26692, 2.055758], [10.265559, 8.21651, 2.055758], [10.283858, 10.285219, 0.005775], [8.211688, 8.213049, 4.109629], [8.211555, 10.266391, 6.162975], [10.26503, 8.212916, 6.162975], [10.265559, 10.26692, 4.106168], [8.211688, 8.213049, 8.216321], [8.215149, 10.26692, 10.270192], [10.265559, 8.21651, 10.270192], [10.265559, 10.26692, 8.219782]]}}, {"cell": "clean Σ5(210) tilt boundary", "dft_version": "0.2.0", "k_mesh": [4, 4, 2], "energy_eV": -669141.2362920506, "stress_GPa": [[1.3057, 0.0132, -0.051], [0.0132, 1.2014, -0.0034], [-0.051, -0.0034, -0.1308]], "total_site_moment_bohr_magnetons": 0.0, "start_made_by": "relaxation in the learned potential PET-OMat", "start_angstrom": {"symbols": ["Ag", "Ag", "Ag", "Ag", "Ag", "Ag", "Ag", "Ag", "Ag", "Ag", "Ag", "Ag", "Ag", "Ag", "Ag", "Ag", "Ag", "Ag", "Ag", "Ag", "Ag", "Ag", "Ag", "Ag", "Ag", "Ag", "Ag", "Ag", "Ag", "Ag", "Ag", "Ag", "Ag", "Ag", "Ag", "Ag", "Ag", "Ag", "Ag", "Ag", "Ag", "Ag", "Ag", "Ag", "Ag", "Ag", "Ag", "Ag", "Ag", "Ag", "Ag", "Ag", "Ag", "Ag", "Ag", "Ag", "Ag", "Ag", "Ag", "Ag", "Ag", "Ag", "Ag", "Ag", "Ag", "Ag", "Ag", "Ag", "Ag", "Ag", "Ag", "Ag", "Ag", "Ag", "Ag", "Ag", "Ag", "Ag", "Ag", "Ag", "Ag", "Ag", "Ag", "Ag", "Ag", "Ag", "Ag", "Ag"], "cell": [[8.2096, 0.0, 0.0], [0.0, 9.178612, 0.0], [-2.086607, -0.99435, 21.018016]], "positions": [[4.089024, 8.256293, 16.627989], [6.142003, 0.903099, 17.234686], [4.088238, 2.681106, 18.264628], [4.086568, -0.025591, 19.234458], [6.138613, 1.785437, 20.091038], [6.138216, -0.969937, 21.029287], [2.067226, 1.858345, 0.949521], [4.119271, 3.669373, 1.806101], [4.117601, 0.962676, 2.775931], [2.063837, 2.740683, 3.805873], [2.064415, -0.023205, 4.41257], [4.09485, 1.889257, 15.314004], [6.152598, 3.696164, 14.006377], [2.047159, 0.931087, 13.394127], [4.10083, 2.707846, 12.372194], [4.102263, 0.012988, 11.399989], [2.05052, 1.821891, 10.520279], [4.103576, 3.630794, 9.64057], [4.10501, 0.935936, 8.668365], [6.158681, 2.712695, 7.646432], [2.053241, -0.052382, 7.034182], [4.11099, 1.754525, 5.726555], [6.141424, 3.666987, 16.627989], [-0.015197, 5.492405, 17.234686], [6.140638, 7.270412, 18.264628], [6.138968, 4.563715, 19.234458], [-0.018587, 6.374743, 20.091038], [-0.018984, 3.619369, 21.029287], [4.119626, 6.447651, 0.949521], [6.171671, 8.258678, 1.806101], [6.170001, 5.551982, 2.775931], [4.116237, 7.329989, 3.805873], [4.116815, 4.566101, 4.41257], [6.14725, 6.478562, 15.314004], [-0.004602, 8.28547, 14.006377], [4.099559, 5.520393, 13.394127], [6.15323, 7.297152, 12.372194], [6.154663, 4.602294, 11.399989], [4.10292, 6.411197, 10.520279], [6.155976, 8.2201, 9.64057], [6.15741, 5.525242, 8.668365], [0.001481, 7.302001, 7.646432], [4.105641, 4.536924, 7.034182], [6.16339, 6.343831, 5.726555], [-0.015776, 8.256293, 16.627989], [2.037203, 0.903099, 17.234686], [-0.016562, 2.681106, 18.264628], [-0.018232, -0.025591, 19.234458], [2.033813, 1.785437, 20.091038], [2.033416, -0.969937, 21.029287], [6.172026, 1.858345, 0.949521], [0.014471, 3.669373, 1.806101], [0.012801, 0.962676, 2.775931], [6.168637, 2.740683, 3.805873], [6.169215, -0.023205, 4.41257], [-0.00995, 1.889257, 15.314004], [2.047798, 3.696164, 14.006377], [6.151959, 0.931087, 13.394127], [-0.00397, 2.707846, 12.372194], [-0.002537, 0.012988, 11.399989], [6.15532, 1.821891, 10.520279], [-0.001224, 3.630794, 9.64057], [0.00021, 0.935936, 8.668365], [2.053881, 2.712695, 7.646432], [6.158041, -0.052382, 7.034182], [0.00619, 1.754525, 5.726555], [2.036624, 3.666987, 16.627989], [4.089603, 5.492405, 17.234686], [2.035838, 7.270412, 18.264628], [2.034168, 4.563715, 19.234458], [4.086213, 6.374743, 20.091038], [4.085816, 3.619369, 21.029287], [0.014826, 6.447651, 0.949521], [2.066871, 8.258678, 1.806101], [2.065201, 5.551982, 2.775931], [0.011437, 7.329989, 3.805873], [0.012015, 4.566101, 4.41257], [2.04245, 6.478562, 15.314004], [4.100198, 8.28547, 14.006377], [-0.005241, 5.520393, 13.394127], [2.04843, 7.297152, 12.372194], [2.049863, 4.602294, 11.399989], [-0.00188, 6.411197, 10.520279], [2.051176, 8.2201, 9.64057], [2.05261, 5.525242, 8.668365], [4.106281, 7.302001, 7.646432], [0.000841, 4.536924, 7.034182], [2.05859, 6.343831, 5.726555]]}, "relaxed_by_dft_angstrom": {"symbols": ["Ag", "Ag", "Ag", "Ag", "Ag", "Ag", "Ag", "Ag", "Ag", "Ag", "Ag", "Ag", "Ag", "Ag", "Ag", "Ag", "Ag", "Ag", "Ag", "Ag", "Ag", "Ag", "Ag", "Ag", "Ag", "Ag", "Ag", "Ag", "Ag", "Ag", "Ag", "Ag", "Ag", "Ag", "Ag", "Ag", "Ag", "Ag", "Ag", "Ag", "Ag", "Ag", "Ag", "Ag", "Ag", "Ag", "Ag", "Ag", "Ag", "Ag", "Ag", "Ag", "Ag", "Ag", "Ag", "Ag", "Ag", "Ag", "Ag", "Ag", "Ag", "Ag", "Ag", "Ag", "Ag", "Ag", "Ag", "Ag", "Ag", "Ag", "Ag", "Ag", "Ag", "Ag", "Ag", "Ag", "Ag", "Ag", "Ag", "Ag", "Ag", "Ag", "Ag", "Ag", "Ag", "Ag", "Ag", "Ag"], "cell": [[8.2096, 0.0, 0.0], [0.0, 9.178612, 0.0], [-2.086607, -0.99435, 21.018016]], "positions": [[4.089024, 8.256293, 16.627989], [6.142003, 0.903099, 17.234686], [4.088238, 2.681106, 18.264628], [4.086568, -0.025591, 19.234458], [6.138613, 1.785437, 20.091038], [6.138216, -0.969937, 21.029287], [2.067226, 1.858345, 0.949521], [4.119271, 3.669373, 1.806101], [4.117601, 0.962676, 2.775931], [2.063837, 2.740683, 3.805873], [2.064415, -0.023205, 4.41257], [4.09485, 1.889257, 15.314004], [6.152598, 3.696164, 14.006377], [2.047159, 0.931087, 13.394127], [4.10083, 2.707846, 12.372194], [4.102263, 0.012988, 11.399989], [2.05052, 1.821891, 10.520279], [4.103576, 3.630794, 9.64057], [4.10501, 0.935936, 8.668365], [6.158681, 2.712695, 7.646432], [2.053241, -0.052382, 7.034182], [4.11099, 1.754525, 5.726555], [6.141424, 3.666987, 16.627989], [-0.015197, 5.492405, 17.234686], [6.140638, 7.270412, 18.264628], [6.138968, 4.563715, 19.234458], [-0.018587, 6.374743, 20.091038], [-0.018984, 3.619369, 21.029287], [4.119626, 6.447651, 0.949521], [6.171671, 8.258679, 1.806101], [6.170001, 5.551982, 2.775931], [4.116237, 7.329989, 3.805873], [4.116815, 4.566101, 4.41257], [6.14725, 6.478563, 15.314004], [-0.004602, 8.28547, 14.006377], [4.099559, 5.520393, 13.394127], [6.15323, 7.297152, 12.372194], [6.154663, 4.602294, 11.399989], [4.10292, 6.411197, 10.520279], [6.155976, 8.2201, 9.64057], [6.15741, 5.525242, 8.668365], [0.001481, 7.302001, 7.646432], [4.105641, 4.536924, 7.034182], [6.16339, 6.343831, 5.726555], [-0.015776, 8.256293, 16.627989], [2.037203, 0.903099, 17.234686], [-0.016562, 2.681106, 18.264628], [-0.018232, -0.025591, 19.234458], [2.033813, 1.785437, 20.091038], [2.033416, -0.969937, 21.029287], [6.172026, 1.858345, 0.949521], [0.014471, 3.669373, 1.806101], [0.012801, 0.962676, 2.775931], [6.168637, 2.740683, 3.805873], [6.169215, -0.023205, 4.41257], [-0.00995, 1.889257, 15.314004], [2.047798, 3.696164, 14.006377], [6.151959, 0.931087, 13.394127], [-0.00397, 2.707846, 12.372194], [-0.002537, 0.012988, 11.399989], [6.15532, 1.821891, 10.520279], [-0.001224, 3.630794, 9.64057], [0.00021, 0.935936, 8.668365], [2.053881, 2.712695, 7.646432], [6.158041, -0.052382, 7.034182], [0.00619, 1.754525, 5.726555], [2.036624, 3.666987, 16.627989], [4.089603, 5.492405, 17.234686], [2.035838, 7.270412, 18.264628], [2.034168, 4.563715, 19.234458], [4.086213, 6.374743, 20.091038], [4.085816, 3.619369, 21.029287], [0.014826, 6.447651, 0.949521], [2.066871, 8.258679, 1.806101], [2.065201, 5.551982, 2.775931], [0.011437, 7.329989, 3.805873], [0.012015, 4.566101, 4.41257], [2.04245, 6.478563, 15.314004], [4.100198, 8.28547, 14.006377], [-0.005241, 5.520393, 13.394127], [2.04843, 7.297152, 12.372194], [2.049863, 4.602294, 11.399989], [-0.00188, 6.411197, 10.520279], [2.051176, 8.2201, 9.64057], [2.05261, 5.525242, 8.668365], [4.106281, 7.302001, 7.646432], [0.000841, 4.536924, 7.034182], [2.05859, 6.343831, 5.726555]]}}, {"cell": "Σ5(210) tilt boundary with one Si", "site": "in place of one Ag, 0.5 Å from site 1, with like sites only 2.62 Å apart, 9 neighbours at 2.51–2.80 Å and the next at 3.71", "energy_from_the_grain_eV": -0.651, "k_mesh": [4, 4, 2], "energy_eV": -662176.1521185229, "stress_GPa": [[1.5658, 0.0145, -0.0391], [0.0145, 1.4618, 0.2895], [-0.0391, 0.2895, 0.6561]], "total_site_moment_bohr_magnetons": 0.0, "start_made_by": "relaxation in the learned potential PET-OMat", "start_angstrom": {"symbols": ["Ag", "Ag", "Ag", "Ag", "Ag", "Ag", "Ag", "Ag", "Ag", "Ag", "Ag", "Ag", "Ag", "Ag", "Ag", "Ag", "Ag", "Ag", "Ag", "Ag", "Ag", "Ag", "Ag", "Ag", "Ag", "Ag", "Ag", "Ag", "Ag", "Ag", "Ag", "Ag", "Ag", "Ag", "Ag", "Ag", "Ag", "Ag", "Ag", "Ag", "Ag", "Ag", "Ag", "Ag", "Si", "Ag", "Ag", "Ag", "Ag", "Ag", "Ag", "Ag", "Ag", "Ag", "Ag", "Ag", "Ag", "Ag", "Ag", "Ag", "Ag", "Ag", "Ag", "Ag", "Ag", "Ag", "Ag", "Ag", "Ag", "Ag", "Ag", "Ag", "Ag", "Ag", "Ag", "Ag", "Ag", "Ag", "Ag", "Ag", "Ag", "Ag", "Ag", "Ag", "Ag", "Ag", "Ag", "Ag"], "cell": [[8.2096, 0.0, 0.0], [0.0, 9.178612, 0.0], [-2.086607, -0.99435, 21.018016]], "positions": [[4.092161, 8.249686, 16.691945], [6.425012, 0.639341, 16.818317], [4.092617, 2.348565, 18.219717], [4.088383, -0.223351, 19.310796], [6.154607, 1.611768, 20.040826], [6.165175, -1.123135, 21.038626], [2.069315, 1.713519, 0.896996], [4.114367, 3.535155, 1.793879], [4.112352, 0.839527, 2.78151], [2.065977, 2.623784, 3.777186], [2.067326, -0.133475, 4.445529], [4.095287, 1.890112, 15.310831], [6.110528, 3.935971, 14.048154], [2.030299, 1.134625, 13.430052], [4.097905, 2.895708, 12.392806], [4.100037, 0.191022, 11.449917], [2.038698, 1.99502, 10.557637], [4.101048, 3.800965, 9.667381], [4.103924, 1.079452, 8.709706], [6.158369, 2.847878, 7.66516], [2.046125, 0.08272, 7.071862], [4.108267, 1.762636, 5.743164], [6.064402, 3.478408, 16.653395], [-0.011493, 5.278541, 17.139562], [6.15492, 7.129992, 18.253736], [6.117278, 4.404478, 19.226206], [-0.016294, 6.208599, 20.091265], [-0.016606, 3.463158, 21.002543], [4.12576, 6.303634, 0.930337], [6.173296, 8.131014, 1.816231], [6.171412, 5.420596, 2.753106], [4.119202, 7.214004, 3.785147], [4.122217, 4.453541, 4.416485], [6.131433, 6.598146, 15.343183], [-0.008258, 8.551984, 14.373134], [4.097197, 5.747771, 13.398829], [6.200001, 7.512504, 12.460603], [6.146469, 4.807368, 11.42951], [4.101091, 6.608849, 10.55587], [6.169442, 8.388668, 9.698412], [6.153552, 5.681835, 8.687442], [-0.001451, 7.436458, 7.655374], [4.10275, 4.668549, 7.043122], [6.160214, 6.348616, 5.727291], [-0.014954, 7.819635, 16.763446], [1.756304, 0.634202, 16.811908], [-0.014653, 2.557676, 18.237309], [-0.015007, -0.180665, 19.121671], [2.023961, 1.612688, 20.040425], [2.010437, -1.122891, 21.03865], [6.173958, 1.720993, 0.953463], [0.022799, 3.534485, 1.791855], [0.022124, 0.839649, 2.782446], [6.169654, 2.623555, 3.782499], [6.17107, -0.130226, 4.437171], [-0.011798, 2.271098, 15.196055], [2.084258, 3.937154, 14.050504], [6.16347, 1.133979, 13.427519], [-0.005307, 2.946673, 12.380353], [-0.005732, 0.183679, 11.560981], [6.162779, 1.996206, 10.557819], [-0.003023, 3.80506, 9.656538], [-0.003567, 1.072596, 8.732773], [2.048836, 2.848247, 7.666598], [6.159941, 0.081368, 7.065806], [0.006651, 1.765814, 5.744811], [2.11885, 3.472382, 16.654588], [4.089435, 5.397419, 17.202216], [2.025648, 7.131486, 18.252744], [2.060587, 4.404788, 19.225362], [4.088534, 6.223594, 20.078376], [4.087764, 3.439201, 20.994488], [0.012342, 6.303469, 0.93147], [2.067989, 8.125386, 1.826933], [2.067989, 5.421451, 2.763052], [0.011662, 7.213908, 3.787433], [0.011512, 4.452571, 4.411696], [2.057618, 6.601193, 15.342834], [4.09736, 8.473585, 14.059117], [-0.007316, 5.732954, 13.435404], [1.996306, 7.512168, 12.461289], [2.053762, 4.807444, 11.430321], [-0.004698, 6.591034, 10.55472], [2.032869, 8.388758, 9.701069], [2.052122, 5.683005, 8.688215], [4.103829, 7.441984, 7.659965], [-0.001562, 4.670626, 7.036459], [2.059108, 6.347695, 5.728695]]}, "relaxed_by_dft_angstrom": {"symbols": ["Ag", "Ag", "Ag", "Ag", "Ag", "Ag", "Ag", "Ag", "Ag", "Ag", "Ag", "Ag", "Ag", "Ag", "Ag", "Ag", "Ag", "Ag", "Ag", "Ag", "Ag", "Ag", "Ag", "Ag", "Ag", "Ag", "Ag", "Ag", "Ag", "Ag", "Ag", "Ag", "Ag", "Ag", "Ag", "Ag", "Ag", "Ag", "Ag", "Ag", "Ag", "Ag", "Ag", "Ag", "Si", "Ag", "Ag", "Ag", "Ag", "Ag", "Ag", "Ag", "Ag", "Ag", "Ag", "Ag", "Ag", "Ag", "Ag", "Ag", "Ag", "Ag", "Ag", "Ag", "Ag", "Ag", "Ag", "Ag", "Ag", "Ag", "Ag", "Ag", "Ag", "Ag", "Ag", "Ag", "Ag", "Ag", "Ag", "Ag", "Ag", "Ag", "Ag", "Ag", "Ag", "Ag", "Ag", "Ag"], "cell": [[8.2096, 0.0, 0.0], [0.0, 9.178612, 0.0], [-2.086607, -0.99435, 21.018016]], "positions": [[4.09048, 8.250721, 16.690889], [6.424391, 0.634816, 16.829704], [4.093413, 2.334481, 18.220941], [4.088965, -0.230608, 19.308529], [6.156387, 1.606397, 20.044959], [6.168391, -1.127901, 21.037054], [2.068252, 1.706874, 0.908465], [4.113902, 3.530124, 1.796561], [4.114895, 0.834261, 2.788284], [2.066105, 2.623807, 3.781695], [2.066872, -0.129341, 4.450286], [4.092688, 1.889272, 15.307543], [6.117289, 3.936654, 14.053831], [2.030533, 1.131218, 13.42097], [4.098877, 2.896968, 12.39751], [4.100167, 0.1879, 11.445754], [2.041533, 1.996238, 10.55313], [4.100437, 3.800869, 9.666568], [4.103371, 1.087012, 8.704587], [6.158834, 2.862238, 7.646541], [2.04598, 0.097116, 7.068542], [4.106621, 1.776776, 5.743929], [6.062184, 3.475905, 16.655075], [-0.01232, 5.2593, 17.13474], [6.157707, 7.12775, 18.250766], [6.116949, 4.40215, 19.227712], [-0.0176, 6.201042, 20.091771], [-0.016432, 3.462434, 21.009924], [4.126978, 6.298331, 0.939072], [6.174129, 8.125933, 1.815735], [6.172518, 5.417495, 2.76291], [4.120299, 7.217905, 3.79699], [4.119812, 4.453868, 4.422025], [6.132295, 6.578388, 15.339727], [-0.007452, 8.552964, 14.355721], [4.097614, 5.741967, 13.401265], [6.203406, 7.513928, 12.457628], [6.145318, 4.806271, 11.424734], [4.099563, 6.607756, 10.552803], [6.166491, 8.389431, 9.692806], [6.151823, 5.691959, 8.681836], [-0.000504, 7.452739, 7.640964], [4.101584, 4.681835, 7.042061], [6.164648, 6.367406, 5.729048], [-0.01488, 7.818253, 16.75055], [1.757536, 0.633091, 16.836974], [-0.015938, 2.558476, 18.241942], [-0.016695, -0.180457, 19.126631], [2.02171, 1.6068, 20.045049], [2.006157, -1.128449, 21.037598], [6.173534, 1.713067, 0.960299], [0.022865, 3.530923, 1.794806], [0.019868, 0.834908, 2.788693], [6.170992, 2.625465, 3.796808], [6.172356, -0.129843, 4.442291], [-0.00997, 2.263473, 15.199408], [2.079774, 3.934109, 14.058453], [6.164677, 1.132864, 13.422721], [-0.005968, 2.945064, 12.379816], [-0.005874, 0.183501, 11.546956], [6.159435, 1.996383, 10.550996], [-0.00418, 3.80685, 9.65728], [-0.003502, 1.078078, 8.731931], [2.046814, 2.861534, 7.654471], [6.159728, 0.095128, 7.062542], [0.009205, 1.779701, 5.749316], [2.121534, 3.47245, 16.660038], [4.090458, 5.396219, 17.194236], [2.020829, 7.125531, 18.25128], [2.060852, 4.402156, 19.230431], [4.089417, 6.216015, 20.074663], [4.087451, 3.431902, 20.998013], [0.010958, 6.297945, 0.938008], [2.066936, 8.122002, 1.82939], [2.068172, 5.422645, 2.770088], [0.011904, 7.21869, 3.796394], [0.015594, 4.453848, 4.418686], [2.05698, 6.578764, 15.337839], [4.099484, 8.468194, 14.062792], [-0.005587, 5.729432, 13.421351], [1.995297, 7.514615, 12.458164], [2.053593, 4.806396, 11.428894], [-0.003873, 6.592037, 10.54264], [2.034978, 8.390173, 9.695675], [2.052006, 5.691625, 8.68537], [4.100996, 7.456845, 7.640545], [-0.000622, 4.685739, 7.036726], [2.055832, 6.366492, 5.731487]]}}, {"cell": "Σ5(210) tilt boundary with one Si", "site": "interstitial, 9 neighbours at 2.49–2.94 Å and the next at 3.39", "energy_from_the_grain_eV": -0.636, "k_mesh": [4, 4, 2], "energy_eV": -669780.0821875292, "stress_GPa": [[0.6897, 0.008, -0.0428], [0.008, 0.5315, -0.0234], [-0.0428, -0.0234, -0.8478]], "total_site_moment_bohr_magnetons": 0.0, "start_made_by": "relaxation in the learned potential PET-OMat", "start_angstrom": {"symbols": ["Ag", "Ag", "Ag", "Ag", "Ag", "Ag", "Ag", "Ag", "Ag", "Ag", "Ag", "Ag", "Ag", "Ag", "Ag", "Ag", "Ag", "Ag", "Ag", "Ag", "Ag", "Ag", "Ag", "Ag", "Ag", "Ag", "Ag", "Ag", "Ag", "Ag", "Ag", "Ag", "Ag", "Ag", "Ag", "Ag", "Ag", "Ag", "Ag", "Ag", "Ag", "Ag", "Ag", "Ag", "Ag", "Ag", "Ag", "Ag", "Ag", "Ag", "Ag", "Ag", "Ag", "Ag", "Ag", "Ag", "Ag", "Ag", "Ag", "Ag", "Ag", "Ag", "Ag", "Ag", "Ag", "Ag", "Ag", "Ag", "Ag", "Ag", "Ag", "Ag", "Ag", "Ag", "Ag", "Ag", "Ag", "Ag", "Ag", "Ag", "Ag", "Ag", "Ag", "Ag", "Ag", "Ag", "Ag", "Ag", "Si"], "cell": [[8.2096, 0.0, 0.0], [0.0, 9.178612, 0.0], [-2.086607, -0.99435, 21.018016]], "positions": [[4.08193, 8.259256, 16.642888], [6.159073, 0.871129, 17.274811], [4.080914, 2.657392, 18.311007], [4.080566, -0.029624, 19.258635], [6.133211, 1.791587, 20.107419], [6.13579, -0.944679, 21.070919], [2.060755, 1.883547, 0.96842], [4.11875, 3.691329, 1.820226], [4.11076, 0.998105, 2.796372], [2.057761, 2.77763, 3.821194], [2.058938, 0.015556, 4.421248], [4.08685, 1.725311, 15.324927], [6.188883, 3.670482, 13.978006], [2.017696, 0.898789, 13.375049], [4.092398, 2.681855, 12.343462], [4.092812, 0.004402, 11.390294], [2.043808, 1.823844, 10.518418], [4.094258, 3.643937, 9.633026], [4.094238, 0.948273, 8.667439], [6.145475, 2.729222, 7.644593], [2.04123, -0.028085, 7.031833], [4.101864, 1.77892, 5.733666], [6.167785, 3.636517, 16.663795], [-0.022907, 5.488149, 17.289928], [6.148018, 7.292764, 18.322173], [6.155887, 4.565651, 19.290474], [-0.024457, 6.391372, 20.14066], [-0.024652, 3.628123, 21.071007], [4.110038, 6.47234, 0.989842], [6.164394, 8.289837, 1.84288], [6.162044, 5.582093, 2.784999], [4.11028, 7.365697, 3.835318], [4.1146, 4.598137, 4.417096], [6.112955, 6.476193, 15.316043], [-0.012986, 8.243416, 14.017742], [4.092275, 5.568444, 13.147755], [6.162329, 7.318692, 12.328985], [6.171681, 4.603367, 11.34978], [4.093969, 6.436646, 10.444758], [6.153501, 8.236426, 9.618391], [6.153001, 5.543051, 8.635149], [-0.008357, 7.321202, 7.616165], [4.094322, 4.550369, 7.031863], [6.156406, 6.363469, 5.71894], [-0.022547, 8.208972, 16.634444], [2.005966, 0.871614, 17.274305], [-0.022494, 2.679644, 18.294469], [-0.023735, -0.023368, 19.256612], [2.027427, 1.791892, 20.109022], [2.02333, -0.944602, 21.070546], [6.165171, 1.879978, 0.966534], [0.001422, 3.690455, 1.815852], [0.007366, 0.998699, 2.797109], [6.161997, 2.773809, 3.821759], [6.162618, 0.016664, 4.427011], [-0.018578, 1.854925, 15.320582], [1.99095, 3.668522, 13.97516], [6.163585, 0.898775, 13.376183], [-0.014868, 2.699929, 12.347132], [-0.011591, 0.012164, 11.394486], [6.142889, 1.823409, 10.517025], [-0.010463, 3.628458, 9.60821], [-0.008972, 0.949521, 8.668443], [2.04722, 2.728603, 7.646016], [6.149167, -0.027635, 7.036528], [-0.00081, 1.780141, 5.733862], [1.996261, 3.637794, 16.661368], [4.081672, 5.54406, 17.476039], [2.015089, 7.292895, 18.321997], [2.005495, 4.565782, 19.28899], [4.080179, 6.401456, 20.1682], [4.078915, 3.640346, 21.046872], [0.011242, 6.471943, 0.990503], [2.06056, 8.286337, 1.835283], [2.061002, 5.580534, 2.796411], [0.004463, 7.367618, 3.830829], [0.002224, 4.599922, 4.406553], [2.060964, 6.475352, 15.314978], [4.090857, 8.277843, 14.001704], [-0.014735, 5.523202, 13.346233], [2.022047, 7.318059, 12.328365], [2.01472, 4.60309, 11.349861], [-0.010778, 6.425246, 10.473836], [2.035363, 8.23708, 9.616421], [2.037509, 5.542923, 8.636536], [4.096501, 7.323479, 7.613064], [-0.00894, 4.547048, 7.017804], [2.049525, 6.362055, 5.721245], [4.085695, 4.350417, 15.306593]]}, "relaxed_by_dft_angstrom": {"symbols": ["Ag", "Ag", "Ag", "Ag", "Ag", "Ag", "Ag", "Ag", "Ag", "Ag", "Ag", "Ag", "Ag", "Ag", "Ag", "Ag", "Ag", "Ag", "Ag", "Ag", "Ag", "Ag", "Ag", "Ag", "Ag", "Ag", "Ag", "Ag", "Ag", "Ag", "Ag", "Ag", "Ag", "Ag", "Ag", "Ag", "Ag", "Ag", "Ag", "Ag", "Ag", "Ag", "Ag", "Ag", "Ag", "Ag", "Ag", "Ag", "Ag", "Ag", "Ag", "Ag", "Ag", "Ag", "Ag", "Ag", "Ag", "Ag", "Ag", "Ag", "Ag", "Ag", "Ag", "Ag", "Ag", "Ag", "Ag", "Ag", "Ag", "Ag", "Ag", "Ag", "Ag", "Ag", "Ag", "Ag", "Ag", "Ag", "Ag", "Ag", "Ag", "Ag", "Ag", "Ag", "Ag", "Ag", "Ag", "Ag", "Si"], "cell": [[8.2096, 0.0, 0.0], [0.0, 9.178612, 0.0], [-2.086607, -0.99435, 21.018016]], "positions": [[4.083198, 8.249056, 16.640335], [6.153282, 0.868822, 17.269329], [4.080977, 2.655876, 18.302847], [4.080294, -0.031498, 19.258709], [6.132384, 1.787401, 20.108584], [6.133373, -0.94781, 21.076404], [2.060681, 1.881252, 0.973745], [4.118667, 3.693615, 1.819035], [4.111068, 1.003636, 2.800866], [2.057979, 2.787115, 3.827382], [2.059457, 0.024007, 4.424758], [4.088024, 1.694807, 15.324055], [6.205389, 3.667634, 13.97987], [2.023211, 0.894389, 13.377381], [4.092934, 2.686409, 12.354374], [4.092304, 0.005994, 11.390793], [2.046065, 1.820141, 10.515532], [4.095263, 3.642255, 9.636041], [4.094786, 0.950782, 8.665238], [6.14416, 2.734454, 7.63856], [2.042826, -0.020421, 7.028616], [4.103439, 1.796791, 5.733711], [6.179178, 3.634712, 16.664297], [-0.022124, 5.49013, 17.29816], [6.148132, 7.292402, 18.325863], [6.152098, 4.560125, 19.292368], [-0.024183, 6.387165, 20.145988], [-0.02514, 3.626498, 21.07337], [4.10883, 6.472906, 0.998244], [6.163602, 8.289372, 1.845875], [6.160398, 5.587882, 2.79281], [4.110674, 7.373783, 3.853577], [4.112548, 4.599776, 4.419851], [6.127227, 6.465337, 15.315103], [-0.013922, 8.245548, 14.019163], [4.091185, 5.568179, 13.135924], [6.162791, 7.319243, 12.322767], [6.16795, 4.600761, 11.347578], [4.094155, 6.434429, 10.433633], [6.149516, 8.235877, 9.61394], [6.154142, 5.544717, 8.628539], [-0.008333, 7.326955, 7.596981], [4.097895, 4.552908, 7.02896], [6.157447, 6.372337, 5.717139], [-0.022764, 8.213989, 16.632876], [2.012498, 0.869451, 17.26498], [-0.021959, 2.670291, 18.297701], [-0.024552, -0.028807, 19.261322], [2.02938, 1.787796, 20.10873], [2.024642, -0.946062, 21.074648], [6.164651, 1.879906, 0.968168], [0.001619, 3.690851, 1.817166], [0.006842, 1.002683, 2.802596], [6.161856, 2.784155, 3.828892], [6.160971, 0.025025, 4.428113], [-0.01822, 1.832244, 15.319792], [1.977241, 3.665586, 13.97834], [6.159517, 0.895541, 13.378773], [-0.014129, 2.692669, 12.340662], [-0.011184, 0.008848, 11.387669], [6.140037, 1.819818, 10.516952], [-0.012648, 3.625376, 9.609406], [-0.010263, 0.948593, 8.662721], [2.047664, 2.737125, 7.63803], [6.147362, -0.022159, 7.030701], [-0.001634, 1.7938, 5.732921], [1.986536, 3.637188, 16.661854], [4.081314, 5.54252, 17.487028], [2.014651, 7.293312, 18.32336], [2.008927, 4.560364, 19.292207], [4.078882, 6.398074, 20.174587], [4.078838, 3.639677, 21.050778], [0.010905, 6.471608, 0.999736], [2.060929, 8.286362, 1.840288], [2.062386, 5.586343, 2.803291], [0.003525, 7.377687, 3.847975], [0.003665, 4.606896, 4.40985], [2.044935, 6.467867, 15.315511], [4.092444, 8.267955, 14.005375], [-0.013251, 5.526119, 13.333688], [2.021345, 7.320674, 12.321881], [2.017859, 4.601129, 11.346742], [-0.011717, 6.42274, 10.462621], [2.038568, 8.235323, 9.612031], [2.035993, 5.543821, 8.62762], [4.096756, 7.329375, 7.596148], [-0.012361, 4.54912, 7.014905], [2.049582, 6.369073, 5.718761], [4.087501, 4.349488, 15.304877]]}}, {"cell": "Σ5(210) tilt boundary with one Si", "site": "interstitial, 10 neighbours at 2.43–3.12 Å and the next at 3.51", "energy_from_the_grain_eV": -0.289, "k_mesh": [4, 4, 2], "energy_eV": -669779.7365381946, "stress_GPa": [[0.3937, 0.0148, -0.0305], [0.0148, 0.5879, 0.2214], [-0.0305, 0.2214, -0.8287]], "total_site_moment_bohr_magnetons": 0.0, "start_made_by": "relaxation in the learned potential PET-OMat", "start_angstrom": {"symbols": ["Ag", "Ag", "Ag", "Ag", "Ag", "Ag", "Ag", "Ag", "Ag", "Ag", "Ag", "Ag", "Ag", "Ag", "Ag", "Ag", "Ag", "Ag", "Ag", "Ag", "Ag", "Ag", "Ag", "Ag", "Ag", "Ag", "Ag", "Ag", "Ag", "Ag", "Ag", "Ag", "Ag", "Ag", "Ag", "Ag", "Ag", "Ag", "Ag", "Ag", "Ag", "Ag", "Ag", "Ag", "Ag", "Ag", "Ag", "Ag", "Ag", "Ag", "Ag", "Ag", "Ag", "Ag", "Ag", "Ag", "Ag", "Ag", "Ag", "Ag", "Ag", "Ag", "Ag", "Ag", "Ag", "Ag", "Ag", "Ag", "Ag", "Ag", "Ag", "Ag", "Ag", "Ag", "Ag", "Ag", "Ag", "Ag", "Ag", "Ag", "Ag", "Ag", "Ag", "Ag", "Ag", "Ag", "Ag", "Ag", "Si"], "cell": [[8.2096, 0.0, 0.0], [0.0, 9.178612, 0.0], [-2.086607, -0.99435, 21.018016]], "positions": [[4.087662, 8.315034, 16.576865], [6.13932, 0.969199, 17.191818], [4.085833, 2.777569, 18.228456], [4.086699, 0.064116, 19.156609], [6.124687, 1.895243, 20.013307], [6.133703, -0.868285, 20.943276], [2.066786, 1.923495, 0.74525], [4.180206, 3.837044, 1.729917], [4.172398, 1.124139, 2.676611], [2.054727, 3.319012, 5.382322], [2.062787, 0.580663, 4.350462], [4.097218, 1.862284, 15.313216], [6.151824, 3.528271, 14.005719], [2.046333, 0.740533, 13.462296], [4.107314, 2.507889, 12.395378], [4.09978, -0.196758, 11.399023], [2.050632, 1.593632, 10.613312], [4.119105, 3.428027, 9.671485], [4.101064, 0.685188, 8.695923], [6.15751, 2.50261, 7.805434], [2.053303, -0.26237, 6.897606], [4.279607, 1.593756, 5.845396], [6.146724, 3.741901, 16.617053], [-0.01577, 5.566663, 17.232316], [6.1415, 7.342463, 18.20674], [6.147933, 4.674073, 19.217703], [-0.018858, 6.493673, 20.085672], [-0.019762, 3.75247, 20.986915], [4.104823, 6.611873, 0.951949], [6.170002, 8.43201, 1.740855], [6.165148, 5.809008, 2.744715], [3.94407, 7.579532, 3.915828], [4.203371, 4.777203, 4.362202], [6.14677, 6.409275, 15.284113], [-0.004284, 8.078607, 13.964656], [4.094409, 5.331624, 13.379212], [6.150755, 7.103384, 12.3469], [6.154781, 4.413769, 11.400516], [4.090353, 6.21286, 10.498512], [6.155465, 8.013999, 9.630016], [6.157719, 5.339152, 8.671022], [0.003926, 7.104207, 7.642118], [4.159327, 4.321325, 7.01648], [6.160093, 6.351068, 5.708531], [-0.017686, 8.314821, 16.560304], [2.03855, 0.970009, 17.186309], [-0.016238, 2.764616, 18.241278], [-0.01784, 0.052298, 19.131358], [2.047473, 1.894236, 20.012217], [2.037134, -0.868078, 20.943128], [6.170633, 1.998417, 0.842675], [-0.049087, 3.836569, 1.732773], [-0.044319, 1.122662, 2.675995], [6.1698, 2.852372, 3.811531], [6.16598, 0.032065, 4.364294], [-0.013145, 1.860992, 15.317421], [2.047777, 3.521841, 13.995655], [6.152531, 0.740073, 13.449197], [-0.010159, 2.507355, 12.396715], [-9.9e-05, -0.195371, 11.393266], [6.154709, 1.600556, 10.577041], [-0.017056, 3.427836, 9.671822], [0.00269, 0.684788, 8.694573], [2.051748, 2.451719, 7.921786], [6.156439, -0.259235, 7.014768], [-0.163395, 1.588985, 5.848523], [2.027861, 3.742557, 16.608816], [4.087965, 5.558528, 17.228741], [2.033342, 7.34342, 18.206698], [2.025171, 4.673135, 19.21457], [4.08579, 6.48642, 20.055787], [4.085241, 3.779764, 20.983077], [0.025841, 6.611721, 0.954434], [2.065797, 8.409969, 1.836519], [2.064158, 5.676831, 2.763173], [0.180546, 7.582851, 3.912258], [-0.082515, 4.787209, 4.361619], [2.043018, 6.413072, 15.283451], [4.099688, 8.082926, 13.977883], [0.000297, 5.330152, 13.377983], [2.051311, 7.112953, 12.333345], [2.049982, 4.402325, 11.384084], [0.010367, 6.214098, 10.499828], [2.051871, 8.019135, 9.570975], [2.051289, 5.302258, 8.639357], [4.102481, 7.104292, 7.643778], [-0.054728, 4.319923, 7.014349], [2.058004, 6.233513, 5.77732], [2.066585, 2.964884, 2.986658]]}, "relaxed_by_dft_angstrom": {"symbols": ["Ag", "Ag", "Ag", "Ag", "Ag", "Ag", "Ag", "Ag", "Ag", "Ag", "Ag", "Ag", "Ag", "Ag", "Ag", "Ag", "Ag", "Ag", "Ag", "Ag", "Ag", "Ag", "Ag", "Ag", "Ag", "Ag", "Ag", "Ag", "Ag", "Ag", "Ag", "Ag", "Ag", "Ag", "Ag", "Ag", "Ag", "Ag", "Ag", "Ag", "Ag", "Ag", "Ag", "Ag", "Ag", "Ag", "Ag", "Ag", "Ag", "Ag", "Ag", "Ag", "Ag", "Ag", "Ag", "Ag", "Ag", "Ag", "Ag", "Ag", "Ag", "Ag", "Ag", "Ag", "Ag", "Ag", "Ag", "Ag", "Ag", "Ag", "Ag", "Ag", "Ag", "Ag", "Ag", "Ag", "Ag", "Ag", "Ag", "Ag", "Ag", "Ag", "Ag", "Ag", "Ag", "Ag", "Ag", "Ag", "Si"], "cell": [[8.2096, 0.0, 0.0], [0.0, 9.178612, 0.0], [-2.086607, -0.99435, 21.018016]], "positions": [[4.085149, 8.316515, 16.571421], [6.140043, 0.965802, 17.179568], [4.085335, 2.779759, 18.220794], [4.084963, 0.070139, 19.155831], [6.126428, 1.902245, 20.008044], [6.137228, -0.861386, 20.940914], [2.066341, 1.928315, 0.740288], [4.188738, 3.842512, 1.724678], [4.160824, 1.134442, 2.676114], [2.054395, 3.309779, 5.407849], [2.0615, 0.567982, 4.361785], [4.094478, 1.846931, 15.31192], [6.153938, 3.513166, 14.004973], [2.046353, 0.724571, 13.474197], [4.108901, 2.498336, 12.399504], [4.099065, -0.198609, 11.399487], [2.049532, 1.593546, 10.621293], [4.121062, 3.430529, 9.677016], [4.105122, 0.686445, 8.692906], [6.157301, 2.505964, 7.804643], [2.052341, -0.251086, 6.907176], [4.286461, 1.589249, 5.84668], [6.145164, 3.739575, 16.608892], [-0.015993, 5.562645, 17.223554], [6.142733, 7.348377, 18.197296], [6.147392, 4.679744, 19.213533], [-0.019475, 6.501101, 20.081494], [-0.019966, 3.759629, 20.985949], [4.106119, 6.616806, 0.948458], [6.170196, 8.439372, 1.734189], [6.165744, 5.816956, 2.750399], [3.945334, 7.584396, 3.928512], [4.189545, 4.776531, 4.356139], [6.146018, 6.395668, 15.280893], [-0.005164, 8.067256, 13.964923], [4.095353, 5.317321, 13.393881], [6.150659, 7.096891, 12.345823], [6.156112, 4.411305, 11.403244], [4.090898, 6.212337, 10.505298], [6.155005, 8.017341, 9.63027], [6.158135, 5.343015, 8.67412], [0.007066, 7.106626, 7.647495], [4.165305, 4.325615, 7.012659], [6.159711, 6.340296, 5.708796], [-0.014831, 8.314087, 16.553322], [2.037617, 0.967858, 17.18114], [-0.016778, 2.76937, 18.233594], [-0.016777, 0.058337, 19.124831], [2.045215, 1.902179, 20.007439], [2.032877, -0.861678, 20.943493], [6.170454, 2.003242, 0.845836], [-0.054573, 3.843208, 1.72772], [-0.031007, 1.136335, 2.673074], [6.170678, 2.855219, 3.83927], [6.168251, 0.034343, 4.349902], [-0.009731, 1.842114, 15.312985], [2.048272, 3.506989, 13.993869], [6.153826, 0.727628, 13.461465], [-0.011062, 2.497179, 12.400064], [0.000362, -0.197517, 11.394033], [6.155191, 1.599454, 10.579152], [-0.019617, 3.43025, 9.676019], [-0.002341, 0.686398, 8.691905], [2.051135, 2.460122, 7.941581], [6.156704, -0.27045, 6.998369], [-0.170523, 1.587256, 5.850884], [2.028563, 3.740178, 16.600743], [4.086822, 5.557906, 17.215576], [2.031207, 7.346466, 18.200453], [2.023587, 4.67722, 19.210898], [4.086157, 6.495739, 20.046488], [4.085009, 3.787786, 20.977849], [0.02384, 6.616853, 0.948299], [2.066817, 8.406481, 1.841304], [2.063724, 5.693397, 2.759544], [0.179403, 7.58767, 3.919126], [-0.070387, 4.786176, 4.356918], [2.04249, 6.396821, 15.27839], [4.101618, 8.070202, 13.978042], [0.002319, 5.317295, 13.388848], [2.051378, 7.105313, 12.336884], [2.049263, 4.399605, 11.384186], [0.010019, 6.213839, 10.506581], [2.05109, 8.022973, 9.577861], [2.050188, 5.303094, 8.639285], [4.097777, 7.107377, 7.646513], [-0.0609, 4.323447, 7.010889], [2.056385, 6.255517, 5.776936], [2.071695, 2.974668, 2.99658]]}}, {"cell": "clean Σ9(221) tilt boundary", "dft_version": "0.2.0", "k_mesh": [4, 4, 2], "energy_eV": -729973.9654584253, "stress_GPa": [[0.9094, 0.0, -0.0], [0.0, -0.1898, 0.0012], [-0.0, 0.0012, -0.1653]], "total_site_moment_bohr_magnetons": 0.0, "start_made_by": "relaxation in the learned potential PET-OMat", "start_angstrom": {"symbols": ["Ag", "Ag", "Ag", "Ag", "Ag", "Ag", "Ag", "Ag", "Ag", "Ag", "Ag", "Ag", "Ag", "Ag", "Ag", "Ag", "Ag", "Ag", "Ag", "Ag", "Ag", "Ag", "Ag", "Ag", "Ag", "Ag", "Ag", "Ag", "Ag", "Ag", "Ag", "Ag", "Ag", "Ag", "Ag", "Ag", "Ag", "Ag", "Ag", "Ag", "Ag", "Ag", "Ag", "Ag", "Ag", "Ag", "Ag", "Ag", "Ag", "Ag", "Ag", "Ag", "Ag", "Ag", "Ag", "Ag", "Ag", "Ag", "Ag", "Ag", "Ag", "Ag", "Ag", "Ag", "Ag", "Ag", "Ag", "Ag", "Ag", "Ag", "Ag", "Ag", "Ag", "Ag", "Ag", "Ag", "Ag", "Ag", "Ag", "Ag", "Ag", "Ag", "Ag", "Ag", "Ag", "Ag", "Ag", "Ag", "Ag", "Ag", "Ag", "Ag", "Ag", "Ag", "Ag", "Ag"], "cell": [[8.707596, 0.0, -0.0], [-0.0, 8.707596, -0.0], [0.0, -0.87076, 22.539511]], "positions": [[0.721107, 5.164327, 16.982692], [2.172373, 0.85327, 18.207372], [0.721107, 3.188183, 18.85959], [2.172373, 5.669962, 19.395938], [0.721107, -0.659623, 20.12996], [2.172373, 1.745143, 20.911504], [0.721107, 4.210205, 21.51801], [2.172373, 6.636723, 22.15543], [0.721107, 1.18628, 0.41057], [2.172373, 3.612797, 1.04799], [0.721107, 6.07786, 1.654497], [2.172373, 8.482626, 2.43604], [0.721107, 2.153041, 3.170062], [2.172373, 4.634819, 3.706411], [0.721107, 6.969732, 4.358628], [2.172373, 2.658675, 5.583309], [2.172373, 7.520952, 16.382705], [0.721107, 1.277627, 15.784224], [2.172373, 3.648886, 15.05628], [0.721107, 6.07953, 14.312937], [2.172373, -0.187838, 13.683051], [0.721107, 2.218915, 13.018023], [2.172373, 4.634779, 12.289835], [0.721107, 7.057175, 11.613167], [2.172373, 0.765828, 10.952833], [0.721107, 3.188224, 10.276165], [2.172373, 5.604088, 9.547977], [0.721107, 8.010841, 8.882949], [2.172373, 1.743473, 8.253064], [0.721107, 4.174116, 7.50972], [2.172373, 6.545376, 6.781776], [0.721107, 0.302051, 6.183296], [3.623639, 5.164327, 16.982692], [5.074905, 0.85327, 18.207372], [3.623639, 3.188183, 18.85959], [5.074905, 5.669962, 19.395938], [3.623639, -0.659623, 20.12996], [5.074905, 1.745143, 20.911504], [3.623639, 4.210205, 21.51801], [5.074905, 6.636723, 22.15543], [3.623639, 1.18628, 0.41057], [5.074905, 3.612797, 1.04799], [3.623639, 6.07786, 1.654497], [5.074905, 8.482626, 2.43604], [3.623639, 2.153041, 3.170062], [5.074905, 4.634819, 3.706411], [3.623639, 6.969732, 4.358628], [5.074905, 2.658675, 5.583309], [5.074905, 7.520952, 16.382705], [3.623639, 1.277627, 15.784224], [5.074905, 3.648886, 15.05628], [3.623639, 6.07953, 14.312937], [5.074905, -0.187838, 13.683051], [3.623639, 2.218915, 13.018023], [5.074905, 4.634779, 12.289835], [3.623639, 7.057175, 11.613167], [5.074905, 0.765828, 10.952833], [3.623639, 3.188224, 10.276165], [5.074905, 5.604088, 9.547977], [3.623639, 8.010841, 8.882949], [5.074905, 1.743473, 8.253064], [3.623639, 4.174116, 7.50972], [5.074905, 6.545376, 6.781776], [3.623639, 0.302051, 6.183296], [6.526171, 5.164327, 16.982692], [7.977437, 0.85327, 18.207372], [6.526171, 3.188183, 18.85959], [7.977437, 5.669962, 19.395938], [6.526171, -0.659623, 20.12996], [7.977437, 1.745143, 20.911504], [6.526171, 4.210205, 21.51801], [7.977437, 6.636723, 22.15543], [6.526171, 1.18628, 0.41057], [7.977437, 3.612797, 1.04799], [6.526171, 6.07786, 1.654497], [7.977437, 8.482626, 2.43604], [6.526171, 2.153041, 3.170062], [7.977437, 4.634819, 3.706411], [6.526171, 6.969732, 4.358628], [7.977437, 2.658675, 5.583309], [7.977437, 7.520952, 16.382705], [6.526171, 1.277627, 15.784224], [7.977437, 3.648886, 15.05628], [6.526171, 6.07953, 14.312937], [7.977437, -0.187838, 13.683051], [6.526171, 2.218915, 13.018023], [7.977437, 4.634779, 12.289835], [6.526171, 7.057175, 11.613167], [7.977437, 0.765828, 10.952833], [6.526171, 3.188224, 10.276165], [7.977437, 5.604088, 9.547977], [6.526171, 8.010841, 8.882949], [7.977437, 1.743473, 8.253064], [6.526171, 4.174116, 7.50972], [7.977437, 6.545376, 6.781776], [6.526171, 0.302051, 6.183296]]}, "relaxed_by_dft_angstrom": {"symbols": ["Ag", "Ag", "Ag", "Ag", "Ag", "Ag", "Ag", "Ag", "Ag", "Ag", "Ag", "Ag", "Ag", "Ag", "Ag", "Ag", "Ag", "Ag", "Ag", "Ag", "Ag", "Ag", "Ag", "Ag", "Ag", "Ag", "Ag", "Ag", "Ag", "Ag", "Ag", "Ag", "Ag", "Ag", "Ag", "Ag", "Ag", "Ag", "Ag", "Ag", "Ag", "Ag", "Ag", "Ag", "Ag", "Ag", "Ag", "Ag", "Ag", "Ag", "Ag", "Ag", "Ag", "Ag", "Ag", "Ag", "Ag", "Ag", "Ag", "Ag", "Ag", "Ag", "Ag", "Ag", "Ag", "Ag", "Ag", "Ag", "Ag", "Ag", "Ag", "Ag", "Ag", "Ag", "Ag", "Ag", "Ag", "Ag", "Ag", "Ag", "Ag", "Ag", "Ag", "Ag", "Ag", "Ag", "Ag", "Ag", "Ag", "Ag", "Ag", "Ag", "Ag", "Ag", "Ag", "Ag"], "cell": [[8.707596, 0.0, 0.0], [0.0, 8.707596, 0.0], [0.0, -0.87076, 22.539511]], "positions": [[0.721107, 5.164327, 16.982692], [2.172373, 0.85327, 18.207372], [0.721107, 3.188183, 18.85959], [2.172373, 5.669962, 19.395938], [0.721107, -0.659623, 20.12996], [2.172373, 1.745143, 20.911504], [0.721107, 4.210205, 21.51801], [2.172373, 6.636723, 22.15543], [0.721107, 1.18628, 0.41057], [2.172373, 3.612797, 1.04799], [0.721107, 6.07786, 1.654497], [2.172373, 8.482626, 2.43604], [0.721107, 2.153041, 3.170062], [2.172373, 4.634819, 3.706411], [0.721107, 6.969732, 4.358628], [2.172373, 2.658675, 5.583309], [2.172373, 7.520952, 16.382705], [0.721107, 1.277627, 15.784224], [2.172373, 3.648886, 15.05628], [0.721107, 6.07953, 14.312937], [2.172373, -0.187838, 13.683051], [0.721107, 2.218915, 13.018023], [2.172373, 4.634779, 12.289835], [0.721107, 7.057175, 11.613167], [2.172373, 0.765828, 10.952833], [0.721107, 3.188224, 10.276165], [2.172373, 5.604088, 9.547977], [0.721107, 8.010841, 8.882949], [2.172373, 1.743473, 8.253064], [0.721107, 4.174116, 7.50972], [2.172373, 6.545376, 6.781776], [0.721107, 0.302051, 6.183296], [3.623639, 5.164327, 16.982692], [5.074905, 0.85327, 18.207372], [3.623639, 3.188183, 18.85959], [5.074905, 5.669962, 19.395938], [3.623639, -0.659623, 20.12996], [5.074905, 1.745143, 20.911504], [3.623639, 4.210205, 21.51801], [5.074905, 6.636723, 22.15543], [3.623639, 1.18628, 0.41057], [5.074905, 3.612797, 1.04799], [3.623639, 6.07786, 1.654497], [5.074905, 8.482626, 2.43604], [3.623639, 2.153041, 3.170062], [5.074905, 4.634819, 3.706411], [3.623639, 6.969732, 4.358628], [5.074905, 2.658675, 5.583309], [5.074905, 7.520952, 16.382705], [3.623639, 1.277627, 15.784224], [5.074905, 3.648886, 15.05628], [3.623639, 6.07953, 14.312937], [5.074905, -0.187838, 13.683051], [3.623639, 2.218915, 13.018023], [5.074905, 4.634779, 12.289835], [3.623639, 7.057175, 11.613167], [5.074905, 0.765828, 10.952833], [3.623639, 3.188224, 10.276165], [5.074905, 5.604088, 9.547977], [3.623639, 8.010841, 8.882949], [5.074905, 1.743473, 8.253064], [3.623639, 4.174116, 7.50972], [5.074905, 6.545376, 6.781776], [3.623639, 0.302051, 6.183296], [6.526171, 5.164327, 16.982692], [7.977437, 0.85327, 18.207372], [6.526171, 3.188183, 18.85959], [7.977437, 5.669962, 19.395938], [6.526171, -0.659623, 20.12996], [7.977437, 1.745143, 20.911504], [6.526171, 4.210205, 21.51801], [7.977437, 6.636723, 22.15543], [6.526171, 1.18628, 0.41057], [7.977437, 3.612797, 1.04799], [6.526171, 6.07786, 1.654497], [7.977437, 8.482626, 2.43604], [6.526171, 2.153041, 3.170062], [7.977437, 4.634819, 3.706411], [6.526171, 6.969732, 4.358628], [7.977437, 2.658675, 5.583309], [7.977437, 7.520952, 16.382705], [6.526171, 1.277627, 15.784224], [7.977437, 3.648886, 15.05628], [6.526171, 6.07953, 14.312937], [7.977437, -0.187838, 13.683051], [6.526171, 2.218915, 13.018023], [7.977437, 4.634779, 12.289835], [6.526171, 7.057175, 11.613167], [7.977437, 0.765828, 10.952833], [6.526171, 3.188224, 10.276165], [7.977437, 5.604088, 9.547977], [6.526171, 8.010841, 8.882949], [7.977437, 1.743473, 8.253064], [6.526171, 4.174116, 7.50972], [7.977437, 6.545376, 6.781776], [6.526171, 0.302051, 6.183296]]}}, {"cell": "Σ9(221) tilt boundary with one Si", "site": "in place of one Ag, 0.1 Å from site 1, with like sites only 2.90 Å apart, 10 neighbours at 2.56–2.93 Å and the next at 4.00", "energy_from_the_grain_eV": -0.272, "k_mesh": [4, 4, 2], "energy_eV": -723008.5040570191, "stress_GPa": [[0.9296, -0.0, -0.0], [-0.0, 0.0153, -0.0649], [-0.0, -0.0649, 0.5891]], "total_site_moment_bohr_magnetons": 0.0, "start_made_by": "relaxation in the learned potential PET-OMat", "start_angstrom": {"symbols": ["Ag", "Ag", "Ag", "Ag", "Ag", "Ag", "Ag", "Ag", "Ag", "Ag", "Ag", "Ag", "Ag", "Ag", "Ag", "Si", "Ag", "Ag", "Ag", "Ag", "Ag", "Ag", "Ag", "Ag", "Ag", "Ag", "Ag", "Ag", "Ag", "Ag", "Ag", "Ag", "Ag", "Ag", "Ag", "Ag", "Ag", "Ag", "Ag", "Ag", "Ag", "Ag", "Ag", "Ag", "Ag", "Ag", "Ag", "Ag", "Ag", "Ag", "Ag", "Ag", "Ag", "Ag", "Ag", "Ag", "Ag", "Ag", "Ag", "Ag", "Ag", "Ag", "Ag", "Ag", "Ag", "Ag", "Ag", "Ag", "Ag", "Ag", "Ag", "Ag", "Ag", "Ag", "Ag", "Ag", "Ag", "Ag", "Ag", "Ag", "Ag", "Ag", "Ag", "Ag", "Ag", "Ag", "Ag", "Ag", "Ag", "Ag", "Ag", "Ag", "Ag", "Ag", "Ag", "Ag"], "cell": [[8.707596, 0.0, 0.0], [0.0, 8.707596, 0.0], [0.0, -0.87076, 22.539511]], "positions": [[0.723755, 5.165972, 16.994637], [2.173317, 0.843209, 18.225072], [0.723594, 3.179539, 18.883485], [2.173317, 5.651687, 19.425403], [0.724487, -0.672636, 20.158377], [2.173317, 1.730098, 20.954828], [0.727489, 4.1764, 21.560608], [2.173317, 6.611908, 22.188088], [0.724587, 1.173637, 0.45429], [2.173317, 3.576293, 1.165021], [0.743649, 6.020175, 1.70205], [2.173317, 8.439406, 2.446179], [0.736884, 2.079374, 3.287778], [2.173317, 4.515253, 3.99732], [0.723039, 6.933674, 4.367288], [2.173317, 2.584686, 5.654449], [2.173317, 7.528539, 16.371835], [0.723106, 1.289831, 15.787755], [2.173317, 3.665111, 15.046278], [0.723094, 6.093785, 14.305722], [2.173317, -0.163755, 13.66608], [0.723353, 2.244295, 13.003209], [2.173317, 4.661414, 12.266111], [0.723458, 7.08795, 11.596432], [2.173317, 0.808584, 10.916174], [0.724957, 3.225662, 10.237293], [2.173317, 5.640929, 9.516848], [0.720836, 8.065038, 8.856922], [2.173317, 1.788326, 8.191618], [0.754474, 4.217292, 7.401189], [2.173317, 6.643886, 6.789251], [0.740276, 0.388908, 6.064638], [3.622879, 5.165972, 16.994637], [5.073887, 0.838435, 18.218495], [3.62304, 3.179539, 18.883485], [5.073551, 5.649503, 19.418612], [3.622147, -0.672636, 20.158377], [5.076051, 1.722254, 20.927015], [3.619146, 4.1764, 21.560608], [5.06708, 6.606685, 22.178885], [3.622047, 1.173637, 0.45429], [5.070376, 3.568087, 1.076472], [3.602985, 6.020175, 1.70205], [5.071617, 8.451992, 2.446734], [3.60975, 2.079374, 3.287778], [5.088062, 4.622987, 3.693476], [3.623595, 6.933674, 4.367288], [5.102716, 2.705849, 5.59813], [5.074741, 7.525872, 16.369745], [3.623528, 1.289831, 15.787755], [5.075346, 3.665279, 15.050075], [3.62354, 6.093785, 14.305722], [5.075427, -0.166595, 13.671848], [3.623281, 2.244295, 13.003209], [5.072397, 4.660258, 12.271335], [3.623177, 7.08795, 11.596432], [5.073792, 0.798667, 10.940999], [3.621677, 3.225662, 10.237293], [5.058277, 5.631155, 9.516785], [3.625798, 8.065038, 8.856922], [5.08424, 1.777504, 8.243356], [3.59216, 4.217292, 7.401189], [5.066008, 6.616952, 6.788544], [3.606358, 0.388908, 6.064638], [6.527115, 5.171099, 16.991803], [7.980344, 0.838435, 18.218495], [6.527115, 3.176875, 18.865152], [7.980679, 5.649503, 19.418612], [6.527115, -0.683534, 20.147395], [7.978179, 1.722254, 20.927015], [6.527115, 4.177277, 21.536291], [7.987151, 6.606685, 22.178885], [6.527115, 1.153337, 0.421113], [7.983854, 3.568087, 1.076472], [6.527115, 6.054775, 1.656357], [7.982613, 8.451992, 2.446734], [6.527115, 2.114232, 3.184384], [7.966168, 4.622987, 3.693476], [6.527115, 6.959122, 4.367965], [7.951514, 2.705849, 5.59813], [7.97949, 7.525872, 16.369745], [6.527115, 1.289926, 15.78942], [7.978884, 3.665279, 15.050075], [6.527115, 6.092456, 14.3034], [7.978804, -0.166595, 13.671848], [6.527115, 2.243192, 13.010883], [7.981833, 4.660258, 12.271335], [6.527115, 7.07791, 11.593929], [7.980438, 0.798667, 10.940999], [6.527115, 3.225366, 10.265366], [7.995953, 5.631155, 9.516785], [6.527115, 8.046528, 8.876972], [7.96999, 1.777504, 8.243356], [6.527115, 4.237631, 7.505766], [7.988222, 6.616952, 6.788544], [6.527115, 0.328864, 6.155686]]}, "relaxed_by_dft_angstrom": {"symbols": ["Ag", "Ag", "Ag", "Ag", "Ag", "Ag", "Ag", "Ag", "Ag", "Ag", "Ag", "Ag", "Ag", "Ag", "Ag", "Si", "Ag", "Ag", "Ag", "Ag", "Ag", "Ag", "Ag", "Ag", "Ag", "Ag", "Ag", "Ag", "Ag", "Ag", "Ag", "Ag", "Ag", "Ag", "Ag", "Ag", "Ag", "Ag", "Ag", "Ag", "Ag", "Ag", "Ag", "Ag", "Ag", "Ag", "Ag", "Ag", "Ag", "Ag", "Ag", "Ag", "Ag", "Ag", "Ag", "Ag", "Ag", "Ag", "Ag", "Ag", "Ag", "Ag", "Ag", "Ag", "Ag", "Ag", "Ag", "Ag", "Ag", "Ag", "Ag", "Ag", "Ag", "Ag", "Ag", "Ag", "Ag", "Ag", "Ag", "Ag", "Ag", "Ag", "Ag", "Ag", "Ag", "Ag", "Ag", "Ag", "Ag", "Ag", "Ag", "Ag", "Ag", "Ag", "Ag", "Ag"], "cell": [[8.707596, 0.0, 0.0], [0.0, 8.707596, 0.0], [0.0, -0.87076, 22.539511]], "positions": [[0.722128, 5.172048, 16.993324], [2.173317, 0.841756, 18.227539], [0.722034, 3.179921, 18.863144], [2.173317, 5.659494, 19.415029], [0.723167, -0.680721, 20.15032], [2.173317, 1.731282, 20.944943], [0.72652, 4.178784, 21.547717], [2.173317, 6.609834, 22.188449], [0.725514, 1.171403, 0.44915], [2.173317, 3.575445, 1.151157], [0.74169, 6.017736, 1.701736], [2.173317, 8.440652, 2.448474], [0.735792, 2.080045, 3.283113], [2.173317, 4.529068, 3.953527], [0.720717, 6.932382, 4.369734], [2.173317, 2.596815, 5.634434], [2.173317, 7.533331, 16.380683], [0.722005, 1.296408, 15.796199], [2.173317, 3.659151, 15.062509], [0.723924, 6.096449, 14.308903], [2.173317, -0.161427, 13.673386], [0.722803, 2.244732, 13.005262], [2.173317, 4.657911, 12.275139], [0.72411, 7.089045, 11.598836], [2.173317, 0.811064, 10.914131], [0.72537, 3.225813, 10.231554], [2.173317, 5.64012, 9.5202], [0.721092, 8.068914, 8.853909], [2.173317, 1.788459, 8.185666], [0.754945, 4.216151, 7.39688], [2.173317, 6.638726, 6.790847], [0.741407, 0.382234, 6.068141], [3.624506, 5.172048, 16.993324], [5.075101, 0.833366, 18.223166], [3.624601, 3.179921, 18.863144], [5.074662, 5.655568, 19.416692], [3.623467, -0.680721, 20.15032], [5.074551, 1.723776, 20.922236], [3.620114, 4.178784, 21.547717], [5.067695, 6.607156, 22.18374], [3.62112, 1.171403, 0.44915], [5.070102, 3.568368, 1.079584], [3.604944, 6.017736, 1.701736], [5.070352, 8.45708, 2.454873], [3.610842, 2.080045, 3.283113], [5.091911, 4.621333, 3.701928], [3.625917, 6.932382, 4.369734], [5.103691, 2.695449, 5.597145], [5.074426, 7.529961, 16.37739], [3.624629, 1.296408, 15.796199], [5.075955, 3.660708, 15.063768], [3.62271, 6.096449, 14.308903], [5.077355, -0.166579, 13.679848], [3.623831, 2.244732, 13.005262], [5.071857, 4.657039, 12.280766], [3.622524, 7.089045, 11.598836], [5.07419, 0.798921, 10.943741], [3.621265, 3.225813, 10.231554], [5.057563, 5.628788, 9.520752], [3.625542, 8.068914, 8.853909], [5.0885, 1.776244, 8.245869], [3.591689, 4.216151, 7.39688], [5.064897, 6.612631, 6.792904], [3.605227, 0.382234, 6.068141], [6.527115, 5.176447, 16.993201], [7.979129, 0.833366, 18.223166], [6.527115, 3.176329, 18.849896], [7.979568, 5.655568, 19.416692], [6.527115, -0.689163, 20.143777], [7.979679, 1.723776, 20.922236], [6.527115, 4.175514, 21.530884], [7.986535, 6.607156, 22.18374], [6.527115, 1.154516, 0.417179], [7.984128, 3.568368, 1.079584], [6.527115, 6.056842, 1.658891], [7.983878, 8.45708, 2.454873], [6.527115, 2.10818, 3.185237], [7.96232, 4.621333, 3.701928], [6.527115, 6.956902, 4.373202], [7.950539, 2.695449, 5.597145], [7.979804, 7.529961, 16.37739], [6.527115, 1.296956, 15.798074], [7.978275, 3.660708, 15.063768], [6.527115, 6.094727, 14.308051], [7.976875, -0.166579, 13.679848], [6.527115, 2.242361, 13.013002], [7.982373, 4.657039, 12.280766], [6.527115, 7.077152, 11.597352], [7.98004, 0.798921, 10.943741], [6.527115, 3.228248, 10.263102], [7.996667, 5.628788, 9.520752], [6.527115, 8.047058, 8.881798], [7.96573, 1.776244, 8.245869], [6.527115, 4.238338, 7.493647], [7.989333, 6.612631, 6.792904], [6.527115, 0.323802, 6.158738]]}}, {"cell": "Σ9(221) tilt boundary with one Si", "site": "interstitial, with like sites only 2.89 Å apart, 8 neighbours at 2.42–2.63 Å and the next at 3.61", "energy_from_the_grain_eV": -0.206, "k_mesh": [4, 4, 2], "energy_eV": -730612.3659813395, "stress_GPa": [[0.2691, -0.0, -0.0], [-0.0, -0.8641, 0.0563], [-0.0, 0.0563, -1.0728]], "total_site_moment_bohr_magnetons": 0.0, "start_made_by": "relaxation in the learned potential PET-OMat", "start_angstrom": {"symbols": ["Ag", "Ag", "Ag", "Ag", "Ag", "Ag", "Ag", "Ag", "Ag", "Ag", "Ag", "Ag", "Ag", "Ag", "Ag", "Ag", "Ag", "Ag", "Ag", "Ag", "Ag", "Ag", "Ag", "Ag", "Ag", "Ag", "Ag", "Ag", "Ag", "Ag", "Ag", "Ag", "Ag", "Ag", "Ag", "Ag", "Ag", "Ag", "Ag", "Ag", "Ag", "Ag", "Ag", "Ag", "Ag", "Ag", "Ag", "Ag", "Ag", "Ag", "Ag", "Ag", "Ag", "Ag", "Ag", "Ag", "Ag", "Ag", "Ag", "Ag", "Ag", "Ag", "Ag", "Ag", "Ag", "Ag", "Ag", "Ag", "Ag", "Ag", "Ag", "Ag", "Ag", "Ag", "Ag", "Ag", "Ag", "Ag", "Ag", "Ag", "Ag", "Ag", "Ag", "Ag", "Ag", "Ag", "Ag", "Ag", "Ag", "Ag", "Ag", "Ag", "Ag", "Ag", "Ag", "Ag", "Si"], "cell": [[8.707596, 0.0, 0.0], [0.0, 8.707596, 0.0], [0.0, -0.87076, 22.539511]], "positions": [[0.751447, 5.12049, 16.965481], [2.182577, 0.849906, 18.227074], [0.789417, 3.208701, 19.011162], [2.179832, 5.707516, 19.405971], [0.733113, -0.657261, 20.191605], [2.181949, 1.739174, 20.969817], [0.723177, 4.239512, 21.586157], [2.180252, 6.643743, 22.19229], [0.725146, 1.187833, 0.460203], [2.176001, 3.62085, 1.08254], [0.722436, 6.090809, 1.695618], [2.175419, 8.486197, 2.474197], [0.723889, 2.157473, 3.196156], [2.172661, 4.637842, 3.731092], [0.724699, 6.96969, 4.377841], [2.177577, 2.663064, 5.594675], [2.163364, 7.498125, 16.410822], [0.743906, 1.245042, 15.738378], [2.186342, 3.633266, 15.014491], [0.736184, 6.125456, 14.284833], [2.177619, -0.188218, 13.679959], [0.739987, 2.196541, 12.931296], [2.166168, 4.639313, 12.282973], [0.729071, 7.076049, 11.582563], [2.184991, 0.757236, 10.926928], [0.727384, 3.192854, 10.23572], [2.172792, 5.60682, 9.547639], [0.726385, 8.017426, 8.860011], [2.178589, 1.744103, 8.245904], [0.723975, 4.18297, 7.494589], [2.174094, 6.547623, 6.787525], [0.723553, 0.311685, 6.173028], [3.624113, 5.142746, 16.988789], [5.065648, 0.849906, 18.227074], [3.624113, 3.195454, 18.904652], [5.068394, 5.707516, 19.405971], [3.624113, -0.642838, 20.166052], [5.066277, 1.739174, 20.969817], [3.624113, 4.22176, 21.535578], [5.067974, 6.643743, 22.19229], [3.624113, 1.184765, 0.455386], [5.072225, 3.62085, 1.08254], [3.624113, 6.079078, 1.677928], [5.072807, 8.486197, 2.474197], [3.624113, 2.155813, 3.192797], [5.075565, 4.637842, 3.731092], [3.624113, 6.963143, 4.375113], [5.070649, 2.663064, 5.594675], [5.084862, 7.498125, 16.410822], [3.624113, 1.247589, 15.781868], [5.061883, 3.633266, 15.014491], [3.624113, 6.07097, 14.325111], [5.070607, -0.188218, 13.679959], [3.624113, 2.207887, 13.000521], [5.082058, 4.639313, 12.282973], [3.624113, 7.052394, 11.62247], [5.063234, 0.757236, 10.926928], [3.624113, 3.193663, 10.276933], [5.075434, 5.60682, 9.547639], [3.624113, 8.003181, 8.874372], [5.069636, 1.744103, 8.245904], [3.624113, 4.1802, 7.516484], [5.074132, 6.547623, 6.787525], [3.624113, 0.303118, 6.178292], [6.496778, 5.12049, 16.965481], [7.977911, 0.760974, 18.288262], [6.458809, 3.208701, 19.011162], [7.977911, 5.729824, 19.409478], [6.515113, -0.657261, 20.191605], [7.977911, 1.744192, 20.9871], [6.525049, 4.239512, 21.586157], [7.977911, 6.647691, 22.203193], [6.52308, 1.187833, 0.460203], [7.977911, 3.621446, 1.096444], [6.525789, 6.090809, 1.695618], [7.977911, 8.49272, 2.478363], [6.524337, 2.157473, 3.196156], [7.977911, 4.643289, 3.736626], [6.523527, 6.96969, 4.377841], [7.977911, 2.663009, 5.589315], [7.977911, 7.488525, 16.377452], [6.50432, 1.245042, 15.738378], [7.977911, 3.738895, 14.753726], [6.512042, 6.125456, 14.284833], [7.977911, -0.179926, 13.642745], [6.508239, 2.196541, 12.931296], [7.977911, 4.680464, 12.180655], [6.519155, 7.076049, 11.582563], [7.977911, 0.763009, 10.905536], [6.520841, 3.192854, 10.23572], [7.977911, 5.621727, 9.504897], [6.521841, 8.017426, 8.860011], [7.977911, 1.747577, 8.235045], [6.524251, 4.18297, 7.494589], [7.977911, 6.553275, 6.775529], [6.524673, 0.311685, 6.173028], [7.977911, 2.955758, 17.041928]]}, "relaxed_by_dft_angstrom": {"symbols": ["Ag", "Ag", "Ag", "Ag", "Ag", "Ag", "Ag", "Ag", "Ag", "Ag", "Ag", "Ag", "Ag", "Ag", "Ag", "Ag", "Ag", "Ag", "Ag", "Ag", "Ag", "Ag", "Ag", "Ag", "Ag", "Ag", "Ag", "Ag", "Ag", "Ag", "Ag", "Ag", "Ag", "Ag", "Ag", "Ag", "Ag", "Ag", "Ag", "Ag", "Ag", "Ag", "Ag", "Ag", "Ag", "Ag", "Ag", "Ag", "Ag", "Ag", "Ag", "Ag", "Ag", "Ag", "Ag", "Ag", "Ag", "Ag", "Ag", "Ag", "Ag", "Ag", "Ag", "Ag", "Ag", "Ag", "Ag", "Ag", "Ag", "Ag", "Ag", "Ag", "Ag", "Ag", "Ag", "Ag", "Ag", "Ag", "Ag", "Ag", "Ag", "Ag", "Ag", "Ag", "Ag", "Ag", "Ag", "Ag", "Ag", "Ag", "Ag", "Ag", "Ag", "Ag", "Ag", "Ag", "Si"], "cell": [[8.707596, 0.0, 0.0], [0.0, 8.707596, 0.0], [0.0, -0.87076, 22.539511]], "positions": [[0.758416, 5.127362, 16.970159], [2.182526, 0.849245, 18.227789], [0.79672, 3.21054, 19.016661], [2.18104, 5.717099, 19.404802], [0.73234, -0.661012, 20.188406], [2.181276, 1.738525, 20.970998], [0.723087, 4.241985, 21.586361], [2.180313, 6.644039, 22.200335], [0.724193, 1.186176, 0.46019], [2.176627, 3.623159, 1.091533], [0.723033, 6.088485, 1.702038], [2.17593, 8.490581, 2.482937], [0.724298, 2.152112, 3.199514], [2.17552, 4.634866, 3.747542], [0.725212, 6.965863, 4.376873], [2.177534, 2.65487, 5.595076], [2.162329, 7.501819, 16.416883], [0.741245, 1.239652, 15.73977], [2.184582, 3.628641, 15.023208], [0.739095, 6.124672, 14.288501], [2.177357, -0.187613, 13.681541], [0.738982, 2.198668, 12.930582], [2.164593, 4.637733, 12.285025], [0.728005, 7.075377, 11.578695], [2.185347, 0.759723, 10.92581], [0.727293, 3.196679, 10.224456], [2.173814, 5.607794, 9.544575], [0.727106, 8.019045, 8.853253], [2.179555, 1.740366, 8.240781], [0.724766, 4.189135, 7.477181], [2.17358, 6.545375, 6.782849], [0.723583, 0.309546, 6.157608], [3.624113, 5.147259, 16.987841], [5.0657, 0.849245, 18.227789], [3.624113, 3.197471, 18.898526], [5.067186, 5.717099, 19.404802], [3.624113, -0.645688, 20.165358], [5.06695, 1.738525, 20.970998], [3.624113, 4.221789, 21.534304], [5.067913, 6.644039, 22.200335], [3.624113, 1.188434, 0.456164], [5.071599, 3.623159, 1.091533], [3.624113, 6.077855, 1.683822], [5.072296, 8.490581, 2.482937], [3.624113, 2.144878, 3.200324], [5.072706, 4.634866, 3.747542], [3.624113, 6.961213, 4.373163], [5.070692, 2.65487, 5.595076], [5.085897, 7.501819, 16.416883], [3.624113, 1.246095, 15.781658], [5.063643, 3.628641, 15.023208], [3.624113, 6.069188, 14.326492], [5.070869, -0.187613, 13.681541], [3.624113, 2.21203, 13.001046], [5.083633, 4.637733, 12.285025], [3.624113, 7.053406, 11.623342], [5.062879, 0.759723, 10.92581], [3.624113, 3.197963, 10.269823], [5.074412, 5.607794, 9.544575], [3.624113, 8.002155, 8.870096], [5.068671, 1.740366, 8.240781], [3.624113, 4.184209, 7.502753], [5.074646, 6.545375, 6.782849], [3.624113, 0.299025, 6.165007], [6.48981, 5.127362, 16.970159], [7.977911, 0.755359, 18.290519], [6.451506, 3.21054, 19.016661], [7.977911, 5.732692, 19.402488], [6.515886, -0.661012, 20.188406], [7.977911, 1.745051, 20.986547], [6.525139, 4.241985, 21.586361], [7.977911, 6.646825, 22.208009], [6.524033, 1.186176, 0.46019], [7.977911, 3.621026, 1.102467], [6.525192, 6.088485, 1.702038], [7.977911, 8.497912, 2.491527], [6.523928, 2.152112, 3.199514], [7.977911, 4.641741, 3.750169], [6.523014, 6.965863, 4.376873], [7.977911, 2.660939, 5.588775], [7.977911, 7.481705, 16.386754], [6.506981, 1.239652, 15.73977], [7.977911, 3.746818, 14.747921], [6.509131, 6.124672, 14.288501], [7.977911, -0.183778, 13.643344], [6.509244, 2.198668, 12.930582], [7.977911, 4.67993, 12.176334], [6.52022, 7.075377, 11.578695], [7.977911, 0.767014, 10.901523], [6.520933, 3.196679, 10.224456], [7.977911, 5.62113, 9.497974], [6.52112, 8.019045, 8.853253], [7.977911, 1.745195, 8.225423], [6.523459, 4.189135, 7.477181], [7.977911, 6.552344, 6.771235], [6.524643, 0.309546, 6.157608], [7.977911, 2.964829, 17.041123]]}}, {"cell": "Σ9(221) tilt boundary with one Si", "site": "in place of one Ag, 0.2 Å from site 2, with like sites only 2.90 Å apart, 10 neighbours at 2.57–2.93 Å and the next at 3.95", "energy_from_the_grain_eV": -0.117, "k_mesh": [4, 4, 2], "energy_eV": -723008.3687216189, "stress_GPa": [[0.9549, -0.0, -0.0], [-0.0, 0.159, -0.2071], [-0.0, -0.2071, 0.2377]], "total_site_moment_bohr_magnetons": 0.0, "start_made_by": "relaxation in the learned potential PET-OMat", "start_angstrom": {"symbols": ["Ag", "Ag", "Ag", "Ag", "Ag", "Ag", "Ag", "Ag", "Ag", "Ag", "Ag", "Ag", "Ag", "Ag", "Ag", "Ag", "Ag", "Ag", "Ag", "Ag", "Ag", "Ag", "Ag", "Ag", "Ag", "Ag", "Ag", "Ag", "Ag", "Ag", "Ag", "Ag", "Ag", "Ag", "Ag", "Ag", "Ag", "Ag", "Ag", "Ag", "Ag", "Ag", "Ag", "Ag", "Ag", "Ag", "Ag", "Ag", "Ag", "Ag", "Ag", "Ag", "Ag", "Ag", "Ag", "Ag", "Ag", "Ag", "Ag", "Ag", "Ag", "Ag", "Ag", "Ag", "Ag", "Ag", "Si", "Ag", "Ag", "Ag", "Ag", "Ag", "Ag", "Ag", "Ag", "Ag", "Ag", "Ag", "Ag", "Ag", "Ag", "Ag", "Ag", "Ag", "Ag", "Ag", "Ag", "Ag", "Ag", "Ag", "Ag", "Ag", "Ag", "Ag", "Ag", "Ag"], "cell": [[8.707596, 0.0, 0.0], [0.0, 8.707596, 0.0], [0.0, -0.87076, 22.539511]], "positions": [[0.733775, 5.102238, 16.946513], [2.173317, 0.973096, 18.16668], [0.722145, 3.278398, 18.926576], [2.173317, 5.766504, 19.348907], [0.705155, -0.5725, 20.046203], [2.173317, 1.793225, 20.911684], [0.733418, 4.299, 21.538694], [2.173317, 6.730796, 22.107877], [0.715079, 1.252679, 0.384352], [2.173317, 3.672664, 1.046283], [0.72086, 6.144441, 1.646315], [2.173317, 8.541345, 2.404625], [0.723087, 2.2029, 3.156964], [2.173317, 4.679785, 3.714751], [0.721981, 7.025732, 4.340918], [2.173317, 2.666584, 5.577785], [2.173317, 7.488558, 16.478607], [0.717845, 1.167358, 15.74282], [2.173317, 3.561561, 15.045178], [0.718132, 6.042531, 14.350323], [2.173317, -0.265922, 13.685485], [0.719455, 2.143676, 13.003939], [2.173317, 4.588022, 12.314982], [0.721619, 7.002207, 11.623669], [2.173317, 0.713395, 10.94559], [0.718967, 3.156505, 10.294907], [2.173317, 5.570227, 9.555538], [0.722033, 7.973802, 8.881329], [2.173317, 1.731947, 8.262666], [0.720221, 4.159519, 7.520009], [2.173317, 6.527213, 6.761452], [0.722721, 0.308122, 6.205902], [3.612859, 5.102238, 16.946513], [5.114664, 1.076632, 18.15598], [3.62449, 3.278398, 18.926576], [5.069046, 5.747135, 19.357762], [3.641479, -0.5725, 20.046203], [5.077285, 1.818563, 20.910405], [3.613217, 4.299, 21.538694], [5.077421, 6.719428, 22.113192], [3.631555, 1.252679, 0.384352], [5.075858, 3.676971, 1.052712], [3.625774, 6.144441, 1.646315], [5.076769, 8.538632, 2.41122], [3.623547, 2.2029, 3.156964], [5.076989, 4.679245, 3.717732], [3.624653, 7.025732, 4.340918], [5.076481, 2.662763, 5.578468], [5.10381, 7.451222, 16.613167], [3.628789, 1.167358, 15.74282], [5.06662, 3.555191, 15.042383], [3.628502, 6.042531, 14.350323], [5.07826, -0.2904, 13.712168], [3.62718, 2.143676, 13.003939], [5.082138, 4.594851, 12.330838], [3.625016, 7.002207, 11.623669], [5.076799, 0.704465, 10.953753], [3.627667, 3.156505, 10.294907], [5.078377, 5.571633, 9.564446], [3.624601, 7.973802, 8.881329], [5.076552, 1.728112, 8.266106], [3.626413, 4.159519, 7.520009], [5.076581, 6.528455, 6.764745], [3.623913, 0.308122, 6.205902], [6.527115, 4.834067, 17.102085], [7.939566, 1.076632, 18.15598], [6.527115, 3.216853, 19.08535], [7.985184, 5.747135, 19.357762], [6.527115, -0.590275, 20.043311], [7.976945, 1.818563, 20.910405], [6.527115, 4.283257, 21.482783], [7.976809, 6.719428, 22.113192], [6.527115, 1.24867, 0.387828], [7.978372, 3.676971, 1.052712], [6.527115, 6.136469, 1.627365], [7.977461, 8.538632, 2.41122], [6.527115, 2.202473, 3.158248], [7.977241, 4.679245, 3.717732], [6.527115, 7.023626, 4.338079], [7.97775, 2.662763, 5.578468], [7.95042, 7.451222, 16.613167], [6.527115, 1.153504, 15.71233], [7.98761, 3.555191, 15.042383], [6.527115, 6.010626, 14.476776], [7.97597, -0.2904, 13.712168], [6.527115, 2.139313, 13.001597], [7.972092, 4.594851, 12.330838], [6.527115, 6.992781, 11.660451], [7.977431, 0.704465, 10.953753], [6.527115, 3.154561, 10.298581], [7.975853, 5.571633, 9.564446], [6.527115, 7.971149, 8.892186], [7.977678, 1.728112, 8.266106], [6.527115, 4.158352, 7.522712], [7.977649, 6.528455, 6.764745], [6.527115, 0.304731, 6.209991]]}, "relaxed_by_dft_angstrom": {"symbols": ["Ag", "Ag", "Ag", "Ag", "Ag", "Ag", "Ag", "Ag", "Ag", "Ag", "Ag", "Ag", "Ag", "Ag", "Ag", "Ag", "Ag", "Ag", "Ag", "Ag", "Ag", "Ag", "Ag", "Ag", "Ag", "Ag", "Ag", "Ag", "Ag", "Ag", "Ag", "Ag", "Ag", "Ag", "Ag", "Ag", "Ag", "Ag", "Ag", "Ag", "Ag", "Ag", "Ag", "Ag", "Ag", "Ag", "Ag", "Ag", "Ag", "Ag", "Ag", "Ag", "Ag", "Ag", "Ag", "Ag", "Ag", "Ag", "Ag", "Ag", "Ag", "Ag", "Ag", "Ag", "Ag", "Ag", "Si", "Ag", "Ag", "Ag", "Ag", "Ag", "Ag", "Ag", "Ag", "Ag", "Ag", "Ag", "Ag", "Ag", "Ag", "Ag", "Ag", "Ag", "Ag", "Ag", "Ag", "Ag", "Ag", "Ag", "Ag", "Ag", "Ag", "Ag", "Ag", "Ag"], "cell": [[8.707596, 0.0, 0.0], [0.0, 8.707596, 0.0], [0.0, -0.87076, 22.539511]], "positions": [[0.735204, 5.104859, 16.953406], [2.173317, 0.974813, 18.166687], [0.722049, 3.276037, 18.923538], [2.173317, 5.774542, 19.354671], [0.70301, -0.573747, 20.044577], [2.173317, 1.79575, 20.911763], [0.738568, 4.299583, 21.539592], [2.173317, 6.734336, 22.115666], [0.713387, 1.252336, 0.381467], [2.173317, 3.674914, 1.053671], [0.722238, 6.143684, 1.650211], [2.173317, 8.548836, 2.412431], [0.722552, 2.199519, 3.159205], [2.173317, 4.679351, 3.728843], [0.723001, 7.025687, 4.336513], [2.173317, 2.661481, 5.57648], [2.173317, 7.489687, 16.489355], [0.717271, 1.163565, 15.742054], [2.173317, 3.551256, 15.065507], [0.72024, 6.043594, 14.354902], [2.173317, -0.267173, 13.685659], [0.720541, 2.14736, 13.004372], [2.173317, 4.585804, 12.323195], [0.721505, 7.0021, 11.623366], [2.173317, 0.714377, 10.943955], [0.720247, 3.157357, 10.287232], [2.173317, 5.569749, 9.555154], [0.72267, 7.972133, 8.874234], [2.173317, 1.724246, 8.255738], [0.721653, 4.163275, 7.509558], [2.173317, 6.519705, 6.752087], [0.722126, 0.303667, 6.190839], [3.61143, 5.104859, 16.953406], [5.112318, 1.067193, 18.158808], [3.624586, 3.276037, 18.923538], [5.068861, 5.749293, 19.366003], [3.643624, -0.573747, 20.044577], [5.077242, 1.821816, 20.908942], [3.608066, 4.299583, 21.539592], [5.077844, 6.715058, 22.119498], [3.633247, 1.252336, 0.381467], [5.076322, 3.677709, 1.057321], [3.624396, 6.143684, 1.650211], [5.077029, 8.545912, 2.4224], [3.624082, 2.199519, 3.159205], [5.075841, 4.678372, 3.730099], [3.623633, 7.025687, 4.336513], [5.075916, 2.661327, 5.578016], [5.104985, 7.452367, 16.614169], [3.629363, 1.163565, 15.742054], [5.066539, 3.556789, 15.052672], [3.626394, 6.043594, 14.354902], [5.076568, -0.289238, 13.711135], [3.626093, 2.14736, 13.004372], [5.080491, 4.59391, 12.332464], [3.625129, 7.0021, 11.623366], [5.076525, 0.705999, 10.951996], [3.626387, 3.157357, 10.287232], [5.076921, 5.570526, 9.56063], [3.623964, 7.972133, 8.874234], [5.075945, 1.724318, 8.25927], [3.624981, 4.163275, 7.509558], [5.075542, 6.52172, 6.755951], [3.624509, 0.303667, 6.190839], [6.527115, 4.871302, 17.09416], [7.941912, 1.067193, 18.158808], [6.527115, 3.225397, 19.073302], [7.985369, 5.749293, 19.366003], [6.527115, -0.598475, 20.043761], [7.976988, 1.821816, 20.908942], [6.527115, 4.278792, 21.488177], [7.976386, 6.715058, 22.119498], [6.527115, 1.247714, 0.383793], [7.977908, 3.677709, 1.057321], [6.527115, 6.135798, 1.630159], [7.977201, 8.545912, 2.4224], [6.527115, 2.198557, 3.16198], [7.978389, 4.678372, 3.730099], [6.527115, 7.021864, 4.335429], [7.978314, 2.661327, 5.578016], [7.949245, 7.452367, 16.614169], [6.527115, 1.154843, 15.711785], [7.987691, 3.556789, 15.052672], [6.527115, 6.016447, 14.467962], [7.977662, -0.289238, 13.711135], [6.527115, 2.145693, 13.002167], [7.973739, 4.59391, 12.332464], [6.527115, 6.993249, 11.658449], [7.977705, 0.705999, 10.951996], [6.527115, 3.156217, 10.290607], [7.97731, 5.570526, 9.56063], [6.527115, 7.968255, 8.886056], [7.978286, 1.724318, 8.25927], [6.527115, 4.161671, 7.511853], [7.978688, 6.52172, 6.755951], [6.527115, 0.301016, 6.197403]]}}, {"cell": "clean Σ5(100) twist boundary", "dft_version": "0.2.0", "k_mesh": [4, 4, 2], "energy_eV": -760389.0121489483, "stress_GPa": [[1.06, -0.0286, 0.0035], [-0.0286, 1.1029, 0.0017], [0.0035, 0.0017, 0.3469]], "total_site_moment_bohr_magnetons": 0.0, "start_made_by": "relaxation in the learned potential PET-OMat", "start_angstrom": {"symbols": ["Ag", "Ag", "Ag", "Ag", "Ag", "Ag", "Ag", "Ag", "Ag", "Ag", "Ag", "Ag", "Ag", "Ag", "Ag", "Ag", "Ag", "Ag", "Ag", "Ag", "Ag", "Ag", "Ag", "Ag", "Ag", "Ag", "Ag", "Ag", "Ag", "Ag", "Ag", "Ag", "Ag", "Ag", "Ag", "Ag", "Ag", "Ag", "Ag", "Ag", "Ag", "Ag", "Ag", "Ag", "Ag", "Ag", "Ag", "Ag", "Ag", "Ag", "Ag", "Ag", "Ag", "Ag", "Ag", "Ag", "Ag", "Ag", "Ag", "Ag", "Ag", "Ag", "Ag", "Ag", "Ag", "Ag", "Ag", "Ag", "Ag", "Ag", "Ag", "Ag", "Ag", "Ag", "Ag", "Ag", "Ag", "Ag", "Ag", "Ag", "Ag", "Ag", "Ag", "Ag", "Ag", "Ag", "Ag", "Ag", "Ag", "Ag", "Ag", "Ag", "Ag", "Ag", "Ag", "Ag", "Ag", "Ag", "Ag", "Ag"], "cell": [[8.707596, -2.902532, 0.0], [2.902532, 8.707596, 0.0], [2.322026, 1.161013, 21.199068]], "positions": [[11.021211, 4.079211, 16.88076], [5.206446, 4.1582, 17.155065], [5.296016, 6.994522, 17.153913], [2.237293, 1.16633, 17.154943], [11.03289, 1.100667, 17.155405], [12.455213, 5.500447, 19.139728], [6.668747, 5.534104, 19.210138], [9.589259, 2.657854, 19.149111], [3.795747, 2.606174, 19.139265], [3.732892, 5.552141, 19.139755], [-0.008127, 0.016319, 0.010571], [8.709951, 0.014754, 0.010355], [8.705249, 2.922838, 0.026208], [5.210651, 4.075877, 21.194002], [2.883923, 5.822948, 0.010787], [1.460686, 1.498269, 2.080482], [10.183007, 1.446574, 2.080454], [10.120153, 4.392542, 2.080945], [4.32664, 4.340861, 2.071099], [7.247153, 1.464612, 2.010072], [2.894688, 2.919504, 4.33945], [2.883009, 5.898048, 4.064805], [11.678606, 5.832385, 4.065267], [8.619883, 0.004194, 4.066297], [8.709453, 2.840515, 4.065145], [4.288993, 7.327638, 14.664679], [9.570921, -0.274099, 14.938984], [9.044216, 3.734495, 14.664339], [11.366513, 2.102775, 14.664801], [4.868726, 3.152712, 14.665831], [9.279566, 1.719918, 12.680479], [2.859581, 2.92118, 12.670633], [11.018485, 4.080808, 12.609606], [4.670999, 5.236505, 12.680016], [12.765568, 6.440314, 12.679989], [11.311748, 2.048092, 10.610105], [4.931215, 3.218429, 10.609889], [4.352328, 7.274881, 10.625742], [9.563571, -0.276166, 10.594468], [8.984685, 3.780286, 10.610321], [4.636334, 5.278797, 8.539731], [1.150331, 0.558401, 8.540221], [9.2449, 1.762211, 8.540194], [2.897414, 2.917907, 8.610604], [11.056318, 4.077535, 8.549577], [9.626907, -0.328923, 6.555531], [9.047174, 3.846004, 6.554378], [2.549387, 4.89594, 6.555409], [4.871683, 3.26422, 6.555871], [4.344979, 7.272814, 6.281226], [5.216147, 1.176679, 16.88076], [11.01151, 7.060732, 17.155065], [8.198548, 1.189458, 17.153913], [8.042357, 4.068862, 17.154943], [8.130358, 6.905731, 17.155405], [6.650149, 2.597915, 19.139728], [9.571279, -0.27096, 19.210138], [6.686728, 8.462918, 19.149111], [9.600811, 5.508705, 19.139265], [6.635424, -0.252923, 19.139755], [5.796937, 2.918851, 0.010571], [5.807419, 5.819818, 0.010355], [2.900185, 0.020306, 0.026208], [11.015715, 6.978409, 21.194002], [5.786455, 0.017884, 0.010787], [7.26575, 4.400801, 2.080482], [7.280476, 7.251638, 2.080454], [4.315089, 1.49001, 2.080945], [7.229172, -1.464203, 2.071099], [4.344621, 7.269675, 2.010072], [8.699752, 5.822036, 4.33945], [5.785541, 0.092984, 4.064805], [5.873543, 2.929853, 4.065267], [5.717351, 5.809258, 4.066297], [2.904389, -0.062016, 4.065145], [7.191525, 1.522574, 14.664679], [6.668389, 5.530965, 14.938984], [3.239152, 0.831964, 14.664339], [8.463981, 7.907839, 14.664801], [10.673789, 6.055243, 14.665831], [6.377034, 7.524982, 12.680479], [8.664645, 5.823712, 12.670633], [5.213421, 1.178276, 12.609606], [7.573531, -0.568559, 12.680016], [6.960504, 3.537782, 12.679989], [5.506684, -0.85444, 10.610105], [10.736278, 6.120961, 10.609889], [7.25486, 1.469817, 10.625742], [6.661039, 5.528898, 10.594468], [3.179621, 0.877754, 10.610321], [7.538866, -0.526266, 8.539731], [6.955395, 3.460933, 8.540221], [6.342368, 7.567275, 8.540194], [8.702478, 5.820439, 8.610604], [5.251254, 1.175003, 8.549577], [6.724375, 5.476141, 6.555531], [3.24211, 0.943472, 6.554378], [5.451919, -0.909124, 6.555409], [10.676747, 6.166752, 6.555871], [7.247511, 1.46775, 6.281226]]}, "relaxed_by_dft_angstrom": {"symbols": ["Ag", "Ag", "Ag", "Ag", "Ag", "Ag", "Ag", "Ag", "Ag", "Ag", "Ag", "Ag", "Ag", "Ag", "Ag", "Ag", "Ag", "Ag", "Ag", "Ag", "Ag", "Ag", "Ag", "Ag", "Ag", "Ag", "Ag", "Ag", "Ag", "Ag", "Ag", "Ag", "Ag", "Ag", "Ag", "Ag", "Ag", "Ag", "Ag", "Ag", "Ag", "Ag", "Ag", "Ag", "Ag", "Ag", "Ag", "Ag", "Ag", "Ag", "Ag", "Ag", "Ag", "Ag", "Ag", "Ag", "Ag", "Ag", "Ag", "Ag", "Ag", "Ag", "Ag", "Ag", "Ag", "Ag", "Ag", "Ag", "Ag", "Ag", "Ag", "Ag", "Ag", "Ag", "Ag", "Ag", "Ag", "Ag", "Ag", "Ag", "Ag", "Ag", "Ag", "Ag", "Ag", "Ag", "Ag", "Ag", "Ag", "Ag", "Ag", "Ag", "Ag", "Ag", "Ag", "Ag", "Ag", "Ag", "Ag", "Ag"], "cell": [[8.707596, -2.902532, 0.0], [2.902532, 8.707596, 0.0], [2.322026, 1.161013, 21.199068]], "positions": [[11.021211, 4.079211, 16.88076], [5.206446, 4.1582, 17.155065], [5.296016, 6.994522, 17.153913], [2.237293, 1.16633, 17.154943], [11.03289, 1.100667, 17.155405], [12.455213, 5.500447, 19.139728], [6.668747, 5.534104, 19.210138], [9.58926, 2.657854, 19.149111], [3.795747, 2.606173, 19.139265], [3.732892, 5.552141, 19.139755], [-0.008127, 0.016319, 0.010571], [8.709951, 0.014754, 0.010355], [8.705249, 2.922838, 0.026208], [5.210651, 4.075877, 21.194002], [2.883923, 5.822948, 0.010787], [1.460686, 1.498269, 2.080482], [10.183007, 1.446574, 2.080455], [10.120153, 4.392542, 2.080945], [4.32664, 4.340861, 2.071099], [7.247153, 1.464611, 2.010072], [2.894688, 2.919504, 4.33945], [2.883009, 5.898048, 4.064805], [11.678607, 5.832385, 4.065267], [8.619883, 0.004194, 4.066297], [8.709453, 2.840515, 4.065145], [4.288993, 7.327638, 14.664679], [9.570921, -0.274099, 14.938984], [9.044217, 3.734495, 14.664339], [11.366513, 2.102775, 14.664801], [4.868726, 3.152711, 14.665831], [9.279566, 1.719918, 12.680479], [2.859581, 2.92118, 12.670633], [11.018485, 4.080808, 12.609606], [4.670999, 5.236505, 12.680016], [12.765568, 6.440314, 12.679989], [11.311748, 2.048092, 10.610105], [4.931215, 3.218429, 10.609889], [4.352328, 7.274881, 10.625742], [9.563571, -0.276166, 10.594468], [8.984685, 3.780286, 10.610321], [4.636334, 5.278797, 8.539731], [1.150331, 0.558401, 8.540221], [9.2449, 1.762211, 8.540194], [2.897414, 2.917907, 8.610604], [11.056318, 4.077535, 8.549577], [9.626907, -0.328923, 6.555531], [9.047174, 3.846004, 6.554379], [2.549387, 4.89594, 6.555409], [4.871683, 3.26422, 6.555871], [4.344979, 7.272814, 6.281226], [5.216147, 1.176679, 16.88076], [11.01151, 7.060732, 17.155065], [8.198548, 1.189458, 17.153913], [8.042357, 4.068862, 17.154943], [8.130358, 6.905731, 17.155405], [6.650149, 2.597915, 19.139728], [9.571279, -0.27096, 19.210138], [6.686728, 8.462918, 19.149111], [9.600811, 5.508705, 19.139265], [6.635424, -0.252923, 19.139755], [5.796937, 2.918851, 0.010571], [5.807419, 5.819818, 0.010355], [2.900185, 0.020306, 0.026208], [11.015715, 6.978409, 21.194002], [5.786455, 0.017884, 0.010787], [7.26575, 4.400801, 2.080482], [7.280475, 7.251638, 2.080455], [4.315089, 1.49001, 2.080945], [7.229172, -1.464203, 2.071099], [4.344621, 7.269675, 2.010072], [8.699752, 5.822036, 4.33945], [5.785541, 0.092984, 4.064805], [5.873543, 2.929853, 4.065267], [5.717351, 5.809258, 4.066297], [2.904389, -0.062017, 4.065145], [7.191525, 1.522574, 14.664679], [6.668389, 5.530965, 14.938984], [3.239153, 0.831963, 14.664339], [8.463981, 7.907839, 14.664801], [10.67379, 6.055243, 14.665831], [6.377034, 7.524982, 12.680479], [8.664645, 5.823712, 12.670633], [5.213421, 1.178276, 12.609606], [7.573531, -0.568559, 12.680016], [6.960504, 3.537782, 12.679989], [5.506684, -0.85444, 10.610105], [10.736279, 6.120961, 10.609889], [7.25486, 1.469817, 10.625742], [6.661039, 5.528898, 10.594468], [3.179621, 0.877754, 10.610321], [7.538866, -0.526267, 8.539731], [6.955395, 3.460933, 8.540221], [6.342368, 7.567275, 8.540194], [8.702478, 5.820439, 8.610604], [5.251254, 1.175003, 8.549577], [6.724375, 5.476141, 6.555531], [3.24211, 0.943472, 6.554379], [5.451919, -0.909124, 6.555409], [10.676747, 6.166752, 6.555871], [7.247511, 1.46775, 6.281226]]}}, {"cell": "Σ5(100) twist boundary with one Si", "site": "interstitial, 10 neighbours at 2.49–3.19 Å and the next at 4.26", "energy_from_the_grain_eV": -0.497, "k_mesh": [4, 4, 2], "energy_eV": -761027.7257855625, "stress_GPa": [[0.2592, -0.0154, -0.0913], [-0.0154, 0.2997, -0.357], [-0.0913, -0.357, -0.245]], "total_site_moment_bohr_magnetons": 0.0, "start_made_by": "relaxation in the learned potential PET-OMat", "start_angstrom": {"symbols": ["Ag", "Ag", "Ag", "Ag", "Ag", "Ag", "Ag", "Ag", "Ag", "Ag", "Ag", "Ag", "Ag", "Ag", "Ag", "Ag", "Ag", "Ag", "Ag", "Ag", "Ag", "Ag", "Ag", "Ag", "Ag", "Ag", "Ag", "Ag", "Ag", "Ag", "Ag", "Ag", "Ag", "Ag", "Ag", "Ag", "Ag", "Ag", "Ag", "Ag", "Ag", "Ag", "Ag", "Ag", "Ag", "Ag", "Ag", "Ag", "Ag", "Ag", "Ag", "Ag", "Ag", "Ag", "Ag", "Ag", "Ag", "Ag", "Ag", "Ag", "Ag", "Ag", "Ag", "Ag", "Ag", "Ag", "Ag", "Ag", "Ag", "Ag", "Ag", "Ag", "Ag", "Ag", "Ag", "Ag", "Ag", "Ag", "Ag", "Ag", "Ag", "Ag", "Ag", "Ag", "Ag", "Ag", "Ag", "Ag", "Ag", "Ag", "Ag", "Ag", "Ag", "Ag", "Ag", "Ag", "Ag", "Ag", "Ag", "Ag", "Si"], "cell": [[8.707596, -2.902532, 0.0], [2.902532, 8.707596, 0.0], [2.322026, 1.161013, 21.199068]], "positions": [[11.030436, 4.22266, 16.996725], [5.272323, 4.332564, 17.112542], [5.404918, 7.205263, 17.127304], [2.539659, 1.582575, 17.226333], [11.140908, 1.434614, 17.247874], [12.548732, 5.796639, 19.10776], [6.727929, 5.771018, 19.216184], [9.657526, 2.927963, 19.194281], [3.926308, 2.896006, 19.224041], [3.854203, 5.820903, 19.188678], [0.064466, 0.276815, 0.012771], [8.785875, 0.27135, 0.030726], [8.798474, 3.184824, 0.034964], [5.318512, 4.33134, 21.24156], [2.967344, 6.083, 0.021357], [1.524593, 1.729027, 2.071644], [10.274327, 1.690914, 2.068897], [10.226283, 4.640359, 2.095717], [4.415142, 4.584937, 2.115332], [7.308809, 1.700382, 2.03094], [2.955651, 3.051692, 4.28626], [2.93252, 6.084858, 4.117795], [11.781952, 6.09357, 4.14056], [8.720385, 0.280137, 4.056366], [8.786358, 3.075582, 4.009381], [4.284881, 6.809747, 14.600007], [9.484725, -0.376785, 14.824541], [8.929418, 3.368331, 14.746318], [11.248239, 1.779597, 14.569467], [4.823826, 2.995698, 14.706927], [9.169499, 1.481885, 12.629476], [2.789152, 2.645035, 12.622071], [10.905524, 3.83882, 12.620863], [4.598943, 4.940084, 12.597287], [12.658889, 6.1554, 12.719609], [11.222647, 1.811186, 10.594729], [4.84692, 2.971278, 10.561832], [4.257187, 7.036873, 10.619448], [9.474712, -0.53125, 10.594653], [8.903221, 3.541971, 10.57443], [4.554143, 5.053904, 8.507645], [1.059566, 0.346247, 8.5477], [9.181767, 1.512488, 8.527346], [2.793772, 2.713544, 8.58916], [10.983411, 3.849471, 8.557111], [9.550227, -0.584425, 6.482388], [8.960032, 3.631122, 6.613809], [2.470826, 4.735557, 6.501327], [4.777848, 2.999558, 6.564927], [4.317044, 7.143188, 6.335277], [5.388304, 1.358251, 16.981398], [10.953147, 7.417529, 17.119848], [8.332761, 1.55759, 17.070729], [8.148865, 4.409482, 17.163564], [8.175554, 7.206636, 17.237447], [6.764475, 2.870545, 19.152986], [9.636774, 0.002788, 19.200038], [6.767271, 8.711642, 19.210695], [9.683924, 5.790792, 19.185521], [6.742914, 0.033596, 19.187729], [5.879139, 3.176166, 0.033688], [5.882908, 6.065609, 0.03434], [2.994775, 0.270897, 0.065247], [11.113936, 7.231709, 21.206411], [5.88008, 0.272004, 0.036393], [7.337662, 4.62996, 2.074861], [7.374396, 7.485519, 2.069902], [4.426902, 1.73706, 2.112923], [7.315214, -1.226443, 2.108644], [4.395808, 7.502982, 2.029202], [8.763429, 5.950078, 4.28802], [5.83719, 0.274218, 4.117537], [5.981359, 3.192068, 4.147101], [5.818671, 6.088172, 4.059602], [2.977563, 0.173838, 4.004955], [7.069995, 1.204019, 14.656264], [6.706929, 5.295287, 14.838351], [3.205868, 0.627279, 14.689092], [8.312893, 7.661931, 14.581326], [10.396333, 5.816939, 14.713008], [6.288455, 7.299166, 12.618829], [8.574828, 5.543858, 12.62661], [5.118806, 0.972765, 12.596702], [7.469474, -0.828427, 12.642552], [6.888488, 3.264441, 12.660578], [5.425942, -1.083186, 10.594463], [10.649538, 5.879491, 10.602897], [7.1719, 1.227547, 10.595925], [6.579838, 5.287605, 10.565264], [3.085059, 0.637284, 10.589172], [7.465313, -0.755467, 8.50487], [6.870377, 3.248433, 8.532898], [6.272624, 7.323397, 8.528932], [8.611043, 5.625014, 8.59021], [5.176673, 0.938097, 8.55203], [6.644326, 5.224339, 6.487576], [3.151854, 0.724225, 6.611787], [5.373245, -1.072496, 6.50119], [10.588513, 5.90332, 6.562067], [7.222926, 1.337534, 6.33209], [12.603161, 5.978136, 15.893561]]}, "relaxed_by_dft_angstrom": {"symbols": ["Ag", "Ag", "Ag", "Ag", "Ag", "Ag", "Ag", "Ag", "Ag", "Ag", "Ag", "Ag", "Ag", "Ag", "Ag", "Ag", "Ag", "Ag", "Ag", "Ag", "Ag", "Ag", "Ag", "Ag", "Ag", "Ag", "Ag", "Ag", "Ag", "Ag", "Ag", "Ag", "Ag", "Ag", "Ag", "Ag", "Ag", "Ag", "Ag", "Ag", "Ag", "Ag", "Ag", "Ag", "Ag", "Ag", "Ag", "Ag", "Ag", "Ag", "Ag", "Ag", "Ag", "Ag", "Ag", "Ag", "Ag", "Ag", "Ag", "Ag", "Ag", "Ag", "Ag", "Ag", "Ag", "Ag", "Ag", "Ag", "Ag", "Ag", "Ag", "Ag", "Ag", "Ag", "Ag", "Ag", "Ag", "Ag", "Ag", "Ag", "Ag", "Ag", "Ag", "Ag", "Ag", "Ag", "Ag", "Ag", "Ag", "Ag", "Ag", "Ag", "Ag", "Ag", "Ag", "Ag", "Ag", "Ag", "Ag", "Ag", "Si"], "cell": [[8.707596, -2.902532, 0.0], [2.902532, 8.707596, 0.0], [2.322026, 1.161013, 21.199068]], "positions": [[11.024798, 4.215137, 16.992575], [5.275418, 4.319591, 17.114455], [5.403049, 7.187119, 17.130276], [2.562002, 1.590381, 17.22254], [11.143963, 1.434657, 17.242494], [12.547054, 5.803822, 19.083975], [6.728322, 5.771119, 19.223968], [9.658552, 2.924967, 19.199925], [3.924309, 2.897444, 19.233811], [3.85208, 5.82045, 19.188664], [0.061541, 0.2749, 0.012207], [8.784585, 0.269147, 0.034212], [8.799982, 3.189231, 0.033755], [5.316557, 4.33091, 21.248157], [2.960621, 6.084383, 0.020754], [1.524438, 1.727361, 2.070949], [10.270134, 1.690121, 2.072772], [10.2273, 4.641106, 2.100927], [4.414823, 4.590123, 2.112459], [7.311872, 1.704643, 2.028902], [2.959719, 3.053038, 4.286356], [2.93339, 6.079791, 4.117602], [11.782668, 6.097019, 4.141451], [8.722399, 0.28485, 4.060801], [8.785286, 3.082669, 4.012818], [4.29693, 6.795625, 14.604875], [9.485658, -0.367761, 14.83135], [8.924656, 3.361694, 14.747161], [11.247359, 1.780957, 14.574644], [4.827079, 3.004548, 14.705897], [9.16959, 1.482203, 12.626344], [2.786183, 2.64808, 12.622101], [10.906551, 3.840631, 12.623864], [4.59528, 4.942366, 12.589327], [12.653016, 6.152344, 12.743168], [11.220256, 1.812237, 10.590624], [4.845821, 2.972548, 10.557382], [4.259033, 7.040593, 10.618589], [9.471089, -0.535758, 10.59587], [8.903435, 3.539635, 10.571392], [4.552101, 5.051926, 8.508572], [1.060241, 0.345341, 8.543478], [9.183651, 1.506651, 8.526539], [2.792846, 2.710748, 8.587769], [10.982644, 3.850017, 8.556037], [9.545995, -0.584049, 6.482007], [8.959027, 3.621914, 6.613959], [2.475862, 4.736228, 6.500876], [4.780874, 2.997434, 6.562274], [4.318935, 7.136246, 6.334997], [5.402763, 1.361758, 16.98173], [10.933925, 7.43182, 17.107786], [8.335345, 1.568781, 17.065779], [8.151132, 4.416116, 17.162627], [8.168072, 7.213844, 17.235297], [6.76605, 2.871976, 19.158273], [9.633982, 0.000697, 19.192675], [6.76539, 8.710316, 19.212643], [9.684906, 5.791524, 19.180733], [6.743023, 0.032923, 19.194975], [5.879093, 3.177541, 0.036016], [5.88382, 6.065255, 0.037551], [2.997589, 0.270108, 0.06944], [11.116944, 7.230847, 21.208309], [5.87975, 0.271645, 0.039983], [7.337463, 4.62965, 2.075989], [7.374562, 7.482599, 2.072101], [4.430544, 1.738422, 2.111101], [7.316542, -1.222588, 2.112934], [4.39616, 7.503708, 2.028744], [8.766558, 5.955265, 4.288621], [5.83989, 0.272512, 4.116393], [5.975954, 3.192504, 4.144226], [5.820047, 6.087976, 4.063037], [2.982882, 0.177685, 4.003793], [7.064459, 1.203586, 14.659214], [6.718402, 5.285673, 14.841891], [3.214721, 0.640963, 14.684605], [8.30651, 7.661443, 14.586363], [10.375479, 5.814576, 14.72407], [6.288748, 7.298979, 12.619418], [8.576291, 5.545808, 12.618629], [5.121399, 0.971052, 12.588446], [7.470593, -0.828441, 12.649237], [6.887441, 3.263816, 12.65442], [5.426783, -1.084414, 10.589619], [10.651944, 5.879911, 10.602812], [7.172296, 1.225915, 10.591052], [6.58024, 5.286048, 10.561203], [3.080549, 0.637892, 10.590767], [7.461236, -0.756783, 8.497969], [6.871048, 3.24523, 8.534163], [6.274966, 7.322571, 8.526044], [8.61287, 5.62157, 8.58982], [5.171223, 0.938681, 8.552608], [6.643199, 5.22405, 6.490177], [3.151543, 0.721434, 6.60598], [5.374299, -1.069159, 6.496922], [10.587587, 5.899005, 6.55751], [7.220097, 1.332721, 6.331553], [12.60219, 5.979351, 15.900214]]}}, {"cell": "Σ5(100) twist boundary with one Si", "site": "in place of one Ag, 0.4 Å from site 1, with like sites only 2.71 Å apart, 9 neighbours at 2.55–2.78 Å and the next at 3.66", "energy_from_the_grain_eV": -0.323, "k_mesh": [4, 4, 2], "energy_eV": -753423.6282081195, "stress_GPa": [[1.3631, -0.0364, -0.2466], [-0.0364, 1.4019, 0.0918], [-0.2466, 0.0918, 0.4904]], "total_site_moment_bohr_magnetons": 0.0, "start_made_by": "relaxation in the learned potential PET-OMat", "start_angstrom": {"symbols": ["Ag", "Ag", "Ag", "Si", "Ag", "Ag", "Ag", "Ag", "Ag", "Ag", "Ag", "Ag", "Ag", "Ag", "Ag", "Ag", "Ag", "Ag", "Ag", "Ag", "Ag", "Ag", "Ag", "Ag", "Ag", "Ag", "Ag", "Ag", "Ag", "Ag", "Ag", "Ag", "Ag", "Ag", "Ag", "Ag", "Ag", "Ag", "Ag", "Ag", "Ag", "Ag", "Ag", "Ag", "Ag", "Ag", "Ag", "Ag", "Ag", "Ag", "Ag", "Ag", "Ag", "Ag", "Ag", "Ag", "Ag", "Ag", "Ag", "Ag", "Ag", "Ag", "Ag", "Ag", "Ag", "Ag", "Ag", "Ag", "Ag", "Ag", "Ag", "Ag", "Ag", "Ag", "Ag", "Ag", "Ag", "Ag", "Ag", "Ag", "Ag", "Ag", "Ag", "Ag", "Ag", "Ag", "Ag", "Ag", "Ag", "Ag", "Ag", "Ag", "Ag", "Ag", "Ag", "Ag", "Ag", "Ag", "Ag", "Ag"], "cell": [[8.707596, -2.902532, 0.0], [2.902532, 8.707596, 0.0], [2.322026, 1.161013, 21.199068]], "positions": [[11.113612, 3.952101, 16.924357], [5.446602, 4.181617, 17.141677], [5.586158, 7.126983, 17.029618], [2.574091, 1.079689, 17.507587], [11.26834, 0.773222, 16.974956], [12.724257, 5.425874, 19.147494], [6.878138, 5.543332, 19.168298], [9.809326, 2.565906, 19.112459], [4.019436, 2.596741, 19.163765], [3.935086, 5.504604, 19.073015], [0.21806, -0.024116, 0.029227], [8.926878, -0.013994, 0.014571], [8.928546, 2.875222, -0.001046], [5.431266, 4.045334, 21.175582], [3.109916, 5.776514, 0.01345], [1.679623, 1.445745, 2.076376], [10.387315, 1.422572, 2.063093], [10.331, 4.349915, 2.095502], [4.544968, 4.295039, 2.049525], [7.441481, 1.457852, 2.010736], [3.007565, 2.885424, 4.294206], [3.122545, 5.839619, 4.052887], [11.848728, 5.82622, 4.114104], [8.82583, -0.014498, 4.010942], [8.938008, 2.792227, 4.114468], [4.072922, 7.350758, 14.709613], [9.330971, -0.188353, 14.794138], [8.811827, 3.772401, 14.605217], [11.089098, 2.159329, 14.648686], [4.616082, 3.214677, 14.733634], [9.044048, 1.772306, 12.638565], [2.648153, 2.952284, 12.695824], [10.808919, 4.161891, 12.629281], [4.449853, 5.289571, 12.706321], [12.532271, 6.488007, 12.733264], [11.104752, 2.101973, 10.631739], [4.707369, 3.261741, 10.627624], [4.13446, 7.328067, 10.640994], [9.345132, -0.234898, 10.612901], [8.769284, 3.840132, 10.620089], [4.412263, 5.313957, 8.543767], [0.937325, 0.600591, 8.570318], [9.052881, 1.81112, 8.572247], [2.704971, 2.981709, 8.611772], [10.848353, 4.119773, 8.54247], [9.421626, -0.281734, 6.612239], [8.803579, 3.901908, 6.583607], [2.312489, 4.942294, 6.49076], [4.715554, 3.298326, 6.529458], [4.230824, 7.282777, 6.327405], [5.282072, 1.16919, 16.933203], [11.517705, 6.935615, 17.08972], [8.345767, 1.173007, 17.08361], [8.246951, 4.045854, 17.209238], [8.533594, 6.834192, 17.076954], [6.861045, 2.546999, 19.132373], [9.80568, -0.303346, 19.190016], [6.974958, 8.399399, 19.166908], [9.859315, 5.465412, 19.133016], [6.919004, -0.321644, 19.087019], [6.010141, 2.879552, -0.028423], [6.041702, 5.775243, -0.000939], [3.141, -0.020669, 0.020776], [11.246203, 6.931086, 21.190555], [6.017142, -0.024659, -0.006913], [7.478474, 4.338233, 2.073399], [7.490515, 7.223728, 2.060062], [4.532378, 1.455526, 2.087876], [7.441107, -1.506578, 2.054682], [4.553602, 7.250947, 2.014448], [8.813421, 5.785075, 4.296445], [6.022518, 0.038169, 4.051288], [6.040207, 2.925546, 4.121957], [5.928234, 5.789346, 4.014311], [3.135852, -0.108914, 4.106917], [6.985679, 1.57527, 14.705261], [6.540768, 5.549175, 14.875295], [2.892663, 0.92742, 14.983808], [8.130252, 8.003701, 14.674733], [10.360858, 6.118558, 14.762012], [6.117064, 7.632438, 12.72523], [8.431834, 5.891305, 12.667185], [4.944239, 1.246361, 12.677607], [7.309809, -0.521659, 12.705801], [6.71353, 3.567671, 12.680533], [5.272339, -0.790442, 10.636432], [10.516569, 6.178008, 10.626156], [7.013784, 1.504637, 10.637201], [6.435036, 5.589493, 10.614598], [2.957304, 0.935073, 10.624302], [7.311767, -0.492376, 8.543377], [6.741283, 3.501512, 8.578572], [6.14822, 7.619571, 8.561857], [8.508564, 5.88814, 8.615689], [5.038624, 1.214064, 8.532827], [6.521302, 5.51715, 6.614555], [2.995364, 1.000635, 6.572958], [5.214348, -0.867457, 6.485908], [10.523893, 6.199045, 6.52735], [7.132621, 1.47864, 6.331002]]}, "relaxed_by_dft_angstrom": {"symbols": ["Ag", "Ag", "Ag", "Si", "Ag", "Ag", "Ag", "Ag", "Ag", "Ag", "Ag", "Ag", "Ag", "Ag", "Ag", "Ag", "Ag", "Ag", "Ag", "Ag", "Ag", "Ag", "Ag", "Ag", "Ag", "Ag", "Ag", "Ag", "Ag", "Ag", "Ag", "Ag", "Ag", "Ag", "Ag", "Ag", "Ag", "Ag", "Ag", "Ag", "Ag", "Ag", "Ag", "Ag", "Ag", "Ag", "Ag", "Ag", "Ag", "Ag", "Ag", "Ag", "Ag", "Ag", "Ag", "Ag", "Ag", "Ag", "Ag", "Ag", "Ag", "Ag", "Ag", "Ag", "Ag", "Ag", "Ag", "Ag", "Ag", "Ag", "Ag", "Ag", "Ag", "Ag", "Ag", "Ag", "Ag", "Ag", "Ag", "Ag", "Ag", "Ag", "Ag", "Ag", "Ag", "Ag", "Ag", "Ag", "Ag", "Ag", "Ag", "Ag", "Ag", "Ag", "Ag", "Ag", "Ag", "Ag", "Ag", "Ag"], "cell": [[8.707596, -2.902532, 0.0], [2.902532, 8.707596, 0.0], [2.322026, 1.161013, 21.199068]], "positions": [[11.118145, 3.937564, 16.92162], [5.451949, 4.175676, 17.14086], [5.570117, 7.106327, 17.037909], [2.561316, 1.099172, 17.460209], [11.263157, 0.853896, 17.012428], [12.721804, 5.434077, 19.139145], [6.885219, 5.539291, 19.179309], [9.807207, 2.564509, 19.123715], [4.015385, 2.590236, 19.158439], [3.942261, 5.507021, 19.075441], [0.217587, -0.02486, 0.034275], [8.932147, -0.019011, 0.016687], [8.932936, 2.878511, 0.004978], [5.428797, 4.039868, 21.184161], [3.103351, 5.778241, 0.016117], [1.685492, 1.441272, 2.085515], [10.387025, 1.419725, 2.073276], [10.329739, 4.350957, 2.105942], [4.539308, 4.289873, 2.054376], [7.449674, 1.4586, 2.015146], [3.011969, 2.878762, 4.300281], [3.12406, 5.834954, 4.059163], [11.84646, 5.825094, 4.119802], [8.8307, -0.016376, 4.018242], [8.938991, 2.79437, 4.119439], [4.080501, 7.344146, 14.705732], [9.338053, -0.192541, 14.805445], [8.810011, 3.781104, 14.602471], [11.087742, 2.158077, 14.641722], [4.618104, 3.221103, 14.7311], [9.04767, 1.773485, 12.635897], [2.647436, 2.951613, 12.686832], [10.80922, 4.16373, 12.619993], [4.446385, 5.289991, 12.69812], [12.534763, 6.48431, 12.729524], [11.10242, 2.101511, 10.626426], [4.707385, 3.266197, 10.621988], [4.135335, 7.325329, 10.632829], [9.342073, -0.236427, 10.605917], [8.768221, 3.838828, 10.618739], [4.410724, 5.313373, 8.537299], [0.939435, 0.600793, 8.567788], [9.047931, 1.809415, 8.573722], [2.702833, 2.983524, 8.613182], [10.844204, 4.118979, 8.544571], [9.417841, -0.279903, 6.611899], [8.802783, 3.90106, 6.582797], [2.310529, 4.944034, 6.491409], [4.719175, 3.298094, 6.526838], [4.228944, 7.282531, 6.324571], [5.287871, 1.162403, 16.927072], [11.474711, 6.947346, 17.104393], [8.332482, 1.178568, 17.08659], [8.250483, 4.039222, 17.204714], [8.523258, 6.830702, 17.075071], [6.858588, 2.553837, 19.142704], [9.805413, -0.309375, 19.190574], [6.95997, 8.400814, 19.163523], [9.856487, 5.461242, 19.138675], [6.908818, -0.318841, 19.08888], [6.013431, 2.877867, -0.014148], [6.037261, 5.776533, 0.00801], [3.137672, -0.026088, 0.023238], [11.245624, 6.933721, 21.194687], [6.018661, -0.026708, -0.000273], [7.476668, 4.337653, 2.079702], [7.491517, 7.22034, 2.070213], [4.540672, 1.448461, 2.093975], [7.443461, -1.502991, 2.061062], [4.552797, 7.246103, 2.01987], [8.813365, 5.782617, 4.30529], [6.02783, 0.034985, 4.056981], [6.038033, 2.923589, 4.122696], [5.93016, 5.78222, 4.01625], [3.139621, -0.112107, 4.113367], [6.99324, 1.575605, 14.705099], [6.534016, 5.550117, 14.870453], [2.908849, 0.923376, 14.935295], [8.147278, 7.99584, 14.665688], [10.374337, 6.119945, 14.756688], [6.123334, 7.631073, 12.716489], [8.435088, 5.889367, 12.656443], [4.950236, 1.248458, 12.670745], [7.316278, -0.520991, 12.699639], [6.715466, 3.564703, 12.673578], [5.276369, -0.789831, 10.631305], [10.518516, 6.180311, 10.61875], [7.014274, 1.50551, 10.633213], [6.433777, 5.588242, 10.611897], [2.959309, 0.934552, 10.620885], [7.307658, -0.491928, 8.536089], [6.742447, 3.505747, 8.576778], [6.149976, 7.617077, 8.562511], [8.505781, 5.88791, 8.618012], [5.037784, 1.218775, 8.535246], [6.520214, 5.52088, 6.6102], [2.997411, 0.999902, 6.574323], [5.218388, -0.862068, 6.486369], [10.526897, 6.194394, 6.527802], [7.131792, 1.482808, 6.32763]]}}, {"cell": "Σ5(100) twist boundary with one Si", "site": "interstitial, 9 neighbours at 2.44–2.79 Å and the next at 3.59", "energy_from_the_grain_eV": -0.175, "k_mesh": [4, 4, 2], "energy_eV": -761027.4013795255, "stress_GPa": [[0.0159, -0.0363, -0.2484], [-0.0363, 0.2171, 0.0605], [-0.2484, 0.0605, -0.2728]], "total_site_moment_bohr_magnetons": 0.0, "start_made_by": "relaxation in the learned potential PET-OMat", "start_angstrom": {"symbols": ["Ag", "Ag", "Ag", "Ag", "Ag", "Ag", "Ag", "Ag", "Ag", "Ag", "Ag", "Ag", "Ag", "Ag", "Ag", "Ag", "Ag", "Ag", "Ag", "Ag", "Ag", "Ag", "Ag", "Ag", "Ag", "Ag", "Ag", "Ag", "Ag", "Ag", "Ag", "Ag", "Ag", "Ag", "Ag", "Ag", "Ag", "Ag", "Ag", "Ag", "Ag", "Ag", "Ag", "Ag", "Ag", "Ag", "Ag", "Ag", "Ag", "Ag", "Ag", "Ag", "Ag", "Ag", "Ag", "Ag", "Ag", "Ag", "Ag", "Ag", "Ag", "Ag", "Ag", "Ag", "Ag", "Ag", "Ag", "Ag", "Ag", "Ag", "Ag", "Ag", "Ag", "Ag", "Ag", "Ag", "Ag", "Ag", "Ag", "Ag", "Ag", "Ag", "Ag", "Ag", "Ag", "Ag", "Ag", "Ag", "Ag", "Ag", "Ag", "Ag", "Ag", "Ag", "Ag", "Ag", "Ag", "Ag", "Ag", "Ag", "Si"], "cell": [[8.707596, -2.902532, 0.0], [2.902532, 8.707596, 0.0], [2.322026, 1.161013, 21.199068]], "positions": [[11.060468, 3.822407, 16.947494], [5.437537, 4.189574, 17.19455], [5.333217, 7.013626, 17.18237], [0.674493, 0.551522, 16.658674], [11.499366, 0.447476, 16.811759], [12.651604, 5.462417, 19.284611], [6.789794, 5.498278, 19.310757], [9.749445, 2.649652, 19.230872], [4.015951, 2.617226, 19.272897], [3.861678, 5.488949, 19.16912], [0.140684, 0.03344, 0.076724], [8.848537, -0.014704, 0.038833], [8.84723, 2.911098, 0.071484], [5.375017, 4.040545, 21.266353], [3.024696, 5.76811, 0.126452], [1.614082, 1.468942, 2.132114], [10.313903, 1.4203, 2.13019], [10.273496, 4.375368, 2.139163], [4.48018, 4.29321, 2.12914], [7.391946, 1.451694, 2.059311], [2.969957, 2.893494, 4.367508], [3.052992, 5.866084, 4.087434], [11.814301, 5.824356, 4.140742], [8.758241, -0.00846, 4.085756], [8.88166, 2.802402, 4.145114], [4.157163, 7.279826, 14.683251], [9.481166, -0.240522, 14.685535], [8.872574, 3.761071, 14.632333], [11.179803, 2.112695, 14.648364], [4.760224, 3.227501, 14.696564], [9.133636, 1.758811, 12.634674], [2.769259, 2.92644, 12.669795], [10.881572, 4.119619, 12.626476], [4.540069, 5.270444, 12.694668], [12.641535, 6.432528, 12.717217], [11.19607, 2.073879, 10.632767], [4.807745, 3.233047, 10.629515], [4.228517, 7.297862, 10.653485], [9.442435, -0.268591, 10.631855], [8.854589, 3.809174, 10.62], [4.507555, 5.291828, 8.556941], [1.030912, 0.570533, 8.586237], [9.139576, 1.775796, 8.589263], [2.79206, 2.947006, 8.64064], [10.944945, 4.094701, 8.569226], [9.528451, -0.316879, 6.628631], [8.913309, 3.872045, 6.619984], [2.411224, 4.917593, 6.54511], [4.779566, 3.273016, 6.572609], [4.300903, 7.26534, 6.331961], [5.271847, 1.2661, 16.940676], [10.373463, 8.248546, 16.616818], [9.059155, 1.734074, 16.720206], [8.200315, 4.257377, 17.224743], [8.090454, 6.964721, 17.255966], [6.896434, 2.533214, 19.101936], [9.677244, -0.287277, 18.965965], [6.902896, 8.356604, 19.40678], [9.824638, 5.555431, 19.12146], [6.815105, -0.293553, 19.265877], [5.948629, 2.874279, 0.054639], [6.005161, 5.736388, 0.117352], [3.118612, 0.016198, 0.119189], [11.208206, 6.970605, 21.23479], [5.995343, -0.025887, 0.023805], [7.43623, 4.352823, 2.154109], [7.453433, 7.230797, 2.123567], [4.483136, 1.465898, 2.160095], [7.386567, -1.488637, 2.126565], [4.500772, 7.266155, 2.048751], [8.783107, 5.794952, 4.372908], [5.955547, 0.059579, 4.105833], [6.011879, 2.924875, 4.160046], [5.86164, 5.800665, 4.06713], [3.071132, -0.099148, 4.130042], [7.068665, 1.565224, 14.69889], [6.59177, 5.565362, 14.933887], [3.055573, 0.88191, 14.936357], [8.251054, 7.942458, 14.685458], [10.423913, 6.072595, 14.713756], [6.229006, 7.592455, 12.731904], [8.503291, 5.849248, 12.666183], [5.048845, 1.205948, 12.679548], [7.402573, -0.554309, 12.684506], [6.806277, 3.547993, 12.677851], [5.366739, -0.825662, 10.64028], [10.607945, 6.143975, 10.636125], [7.108388, 1.477046, 10.645789], [6.523622, 5.558815, 10.61031], [3.059005, 0.896687, 10.631066], [7.415702, -0.51794, 8.565281], [6.832905, 3.47007, 8.581413], [6.231429, 7.584544, 8.573349], [8.59484, 5.855796, 8.637791], [5.137093, 1.184566, 8.560053], [6.618983, 5.482206, 6.617234], [3.106968, 0.965791, 6.608104], [5.317322, -0.89811, 6.550175], [10.597488, 6.175944, 6.568751], [7.208072, 1.459246, 6.342837], [2.833448, 0.971528, 17.68252]]}, "relaxed_by_dft_angstrom": {"symbols": ["Ag", "Ag", "Ag", "Ag", "Ag", "Ag", "Ag", "Ag", "Ag", "Ag", "Ag", "Ag", "Ag", "Ag", "Ag", "Ag", "Ag", "Ag", "Ag", "Ag", "Ag", "Ag", "Ag", "Ag", "Ag", "Ag", "Ag", "Ag", "Ag", "Ag", "Ag", "Ag", "Ag", "Ag", "Ag", "Ag", "Ag", "Ag", "Ag", "Ag", "Ag", "Ag", "Ag", "Ag", "Ag", "Ag", "Ag", "Ag", "Ag", "Ag", "Ag", "Ag", "Ag", "Ag", "Ag", "Ag", "Ag", "Ag", "Ag", "Ag", "Ag", "Ag", "Ag", "Ag", "Ag", "Ag", "Ag", "Ag", "Ag", "Ag", "Ag", "Ag", "Ag", "Ag", "Ag", "Ag", "Ag", "Ag", "Ag", "Ag", "Ag", "Ag", "Ag", "Ag", "Ag", "Ag", "Ag", "Ag", "Ag", "Ag", "Ag", "Ag", "Ag", "Ag", "Ag", "Ag", "Ag", "Ag", "Ag", "Ag", "Si"], "cell": [[8.707596, -2.902532, 0.0], [2.902532, 8.707596, 0.0], [2.322026, 1.161013, 21.199068]], "positions": [[11.059871, 3.800391, 16.945515], [5.440563, 4.192191, 17.194349], [5.31563, 7.003356, 17.191092], [0.661492, 0.536524, 16.652389], [11.498365, 0.467099, 16.813318], [12.645525, 5.466655, 19.286021], [6.792767, 5.495041, 19.325003], [9.748755, 2.645084, 19.235431], [4.017943, 2.621316, 19.273065], [3.86426, 5.487471, 19.174413], [0.141183, 0.037149, 0.079519], [8.851364, -0.016253, 0.041251], [8.849319, 2.911797, 0.077248], [5.376566, 4.034812, 21.276622], [3.014823, 5.765192, 0.136171], [1.617976, 1.464244, 2.142413], [10.312724, 1.414383, 2.140028], [10.271618, 4.380712, 2.15106], [4.478989, 4.287339, 2.135148], [7.397081, 1.45193, 2.063135], [2.972722, 2.888498, 4.372365], [3.056196, 5.858806, 4.089715], [11.812679, 5.823001, 4.146619], [8.76371, -0.010038, 4.094796], [8.885548, 2.803614, 4.148234], [4.162237, 7.273897, 14.679179], [9.479758, -0.240759, 14.681088], [8.870193, 3.766511, 14.630881], [11.177149, 2.110462, 14.638862], [4.767535, 3.235757, 14.692428], [9.135785, 1.762215, 12.626261], [2.769767, 2.923723, 12.661309], [10.879802, 4.11937, 12.617988], [4.538458, 5.27079, 12.684096], [12.643552, 6.429233, 12.713579], [11.194978, 2.073077, 10.627032], [4.809574, 3.237282, 10.62255], [4.228852, 7.295331, 10.646655], [9.439402, -0.269466, 10.624873], [8.853602, 3.810501, 10.616018], [4.505791, 5.291264, 8.552716], [1.032328, 0.570647, 8.584904], [9.136179, 1.775919, 8.589196], [2.791531, 2.947651, 8.64068], [10.940596, 4.09528, 8.569745], [9.524332, -0.313894, 6.631758], [8.911217, 3.871129, 6.616725], [2.406473, 4.920739, 6.542351], [4.779825, 3.274596, 6.568992], [4.299114, 7.263818, 6.326564], [5.285263, 1.279144, 16.931436], [10.368908, 8.238088, 16.614191], [9.039869, 1.735014, 16.722712], [8.203669, 4.269177, 17.223011], [8.07081, 6.982415, 17.261403], [6.896993, 2.533928, 19.103151], [9.680817, -0.291657, 18.96038], [6.899434, 8.355509, 19.429647], [9.821593, 5.557097, 19.125937], [6.819939, -0.293182, 19.264271], [5.953394, 2.873767, 0.062978], [6.004327, 5.736054, 0.130575], [3.122285, 0.015316, 0.125366], [11.208108, 6.972617, 21.240199], [5.994844, -0.024097, 0.026915], [7.436618, 4.350167, 2.159901], [7.457446, 7.226797, 2.132197], [4.49251, 1.461071, 2.167009], [7.390759, -1.482541, 2.130379], [4.498346, 7.26345, 2.050187], [8.782148, 5.793885, 4.381263], [5.961304, 0.054937, 4.110165], [6.013961, 2.925738, 4.163518], [5.865453, 5.797883, 4.068133], [3.07602, -0.100718, 4.132344], [7.071469, 1.56322, 14.691558], [6.592219, 5.567864, 14.935048], [3.056628, 0.891939, 14.935626], [8.254352, 7.937389, 14.680292], [10.429302, 6.070823, 14.698086], [6.231328, 7.596423, 12.7304], [8.505334, 5.850446, 12.654414], [5.050881, 1.208275, 12.673491], [7.403336, -0.552432, 12.674557], [6.809123, 3.547344, 12.670904], [5.366696, -0.824061, 10.633601], [10.609449, 6.146639, 10.631099], [7.10692, 1.478744, 10.640827], [6.522943, 5.559743, 10.608257], [3.060593, 0.894954, 10.62685], [7.41009, -0.516554, 8.559872], [6.833864, 3.474005, 8.577862], [6.231181, 7.582206, 8.572479], [8.592629, 5.855407, 8.638753], [5.134841, 1.189865, 8.558073], [6.61613, 5.484968, 6.613884], [3.105175, 0.962875, 6.60611], [5.317231, -0.893694, 6.549063], [10.599343, 6.175257, 6.569621], [7.209876, 1.461868, 6.337755], [2.835744, 0.971175, 17.678089]]}}], "run_times": ["r²SCAN equation of state in the DFT code (1 atoms): 14 s on 16 vCPUs (Intel Xeon).", "vibrations with the learned potential PET-OMat (108 atoms): 63 s on 16 vCPUs (Intel Xeon).", "search for sites, and vibrations, with the learned potential PET-OMat, 4 runs (88 to 108 atoms): 152 to 303 s each on 16 vCPUs (AMD EPYC, Intel Xeon).", "r²SCAN relaxation, 14 runs (88 to 108 atoms): 119 to 677 s each on 16 vCPUs (AMD EPYC, Intel Xeon).", "search for the boundary's structure with the learned potential PET-OMat, 3 runs (88 to 100 atoms): 48 to 56 s each on 16 vCPUs (Intel Xeon)."]}